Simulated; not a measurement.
{"material": "Sn in Mo at 900 K", "family": "solutes at the grain boundaries of liners, plugs and other chip metals", "design": {"metal": "Mo", "solute": "Sn", "kelvin": 900}, "subject": "A solute's segregation to high-angle grain boundaries of a metal", "method": "The DFT code: r²SCAN with PAW at 420 eV and Gaussian smearing of 0.2 eV, extrapolated to none, with spin where the host is Co, and a starting spin on solutes that may keep one. One solute lies in a crystal of 96 to 128 atoms, or at one of three high-angle boundaries in a periodic bicrystal of 80 to 112. The learned potential PET-OMat (or PET-MAD, for Ti, and for O and F in Co, Mo and W) picks up to four sites at each, and DFT relaxes them. The boundaries' widths, the harmonic vibrations and the thermal expansion come from such a potential. White and Coghlan's isotherm combines the sites. Each energy is corrected, from DFT's stress, for the strain that the cell would release if the grain could swell or the boundary widen. The boundary's stiffness is the potential's.", "check_against_measurements": {"summary": "No usable free energy of one solute was found measured in any of these metals, so the checks are on others. On fourteen pairs in Cu, Ni, Al, Pt and Nb, the change between two solutes was 0.28 eV off, against 0.46 for predicting no change, and on ten in Fe it was 0.55 against 0.35, mostly since P and S were 1.1 and 0.7 eV too strong, with nearly every large change in the right direction. The measured values were about 0.6 of ours, so the error grows with the strength. Four pairs in hcp metals were checked, which is too few for a verdict. Ca and Y in Mg (−0.37 and −0.25 eV) were near the −0.32 and −0.27 that we derived from single boundaries' profiles (Mouhib 2024, whose own value from the peak is about −0.16, and Robson 2016). Co and Cr in Zr were too strong by 1.2 and 0.5 eV, against tracer diffusion's −0.07 and 0 (Corvalán Moya 2007), and the cause is unchecked. In an as-grown Ru film, which needn't be at equilibrium, one impurity that segregates in our calculation wasn't enriched at the boundaries (Wang and co-workers). Nothing checks the deepest site or the added volume, and the clean boundaries' energies, which the reports print, failed a check against hot metals, by threefold in W and Mo.", "properties": {"free energy of segregation to the boundaries": {"bar": "unchecked", "least_change_taken_as_resolved": "0.7 eV"}}, "failed": {"a clean boundary's energy": "an error in a change of 0.60 in the logarithm, against a bar of 0.30 and 0.50 for predicting no change"}}, "limits": "Three ordered boundaries stand for a polycrystal's. The sites fill independently, so solutes neither attract nor repel one another, beyond their own images 5 to 10 Å away. Whether the solute would dissolve or precipitate isn't tested. A site is set aside if the boundary rebuilds around it and stays so without the solute. In the small cell one grain can slide about 1 Å towards a solute. Such sites are kept, and their number is rough. A solute with no preference comes out near −0.05 eV, since the sites that are counted can make several monolayers. The boundaries in Ti, hcp Co and Au include twins or other boundaries of low energy, since some that are more general rebuild in the potential. r²SCAN in the DFT code gives hcp Co a fault of −75 mJ/m², against a measured 27 (Korner 1983), and magnetises Pd, which is held nonmagnetic here. The causes are unchecked. A solute with spin starts from one state in each cell, and no lower one is sought. In test cells of non-magnetic metals, of which only Cu's had a grain boundary, other starts lowered none by more than 0.13 eV, except Co in Au (0.7 eV). At the twist boundaries of Ti and hcp Co, the k-mesh lacks some of the cell's symmetry along its long axis, which the DFT code may warn of. The effect wasn't measured.", "values": [{"property": "volume that one dissolved atom adds", "value": 3.962, "unit": "Å³"}, {"property": "free energy of segregation to the boundaries", "value": -0.81, "unit": "eV"}, {"property": "segregation energy at the deepest site that was calculated", "value": -1.173, "unit": "eV"}], "free_energy_of_segregation_eV_by_kelvin": {"400": -0.91, "500": -0.877, "600": -0.85, "700": -0.831, "800": -0.818, "900": -0.81}, "report": "Mo is bcc here, with a = 3.151 Å and a bulk modulus of 271 GPa.\nIn the grain, Sn (in place of one Mo, 14 neighbours at 2.80–3.14 Å and the next at 4.47) changes the volume by +3.96 Å³, or +25% of one Mo atom's. The learned potential PET-OMat relaxed that cell, and r²SCAN relaxed it further.\nThe energy to move one Sn from the grain to each site, without vibrations, so that a negative one attracts it. The learned potential PET-OMat picked and first relaxed these sites, and r²SCAN in the DFT code relaxed them further wherever its forces asked for that. A site's number names a place in that clean boundary, and is the same for every solute in this metal. Its count can take in other sites that are nearly alike.\n  Σ3(111) tilt, clean 2.05 J/m² at 0 K:\n    -1.17 eV, counted as 5.8 sites/nm² (in place of one Mo, 0.0 Å from site 3, 14 neighbours at 2.85–3.33 Å and the next at 4.45)\n    -0.63 eV, counted as 5.8 sites/nm² (in place of one Mo, 0.3 Å from site 2, 13 neighbours at 2.74–3.35 Å and the next at 3.69)\n    -0.29 eV, counted as 11.6 sites/nm² (in place of one Mo, 0.1 Å from site 1, with like sites only 2.45 Å apart, 11 neighbours at 2.56–3.02 Å and the next at 4.05)\n  Σ5(310) tilt, clean 1.83 J/m² at 0 K:\n    -0.70 eV, counted as 6.4 sites/nm² (in place of one Mo, 0.1 Å from site 1, 14 neighbours at 2.70–3.37 Å and the next at 4.11)\n    -0.49 eV, counted as 12.7 sites/nm² (in place of one Mo, 0.0 Å from site 2, with like sites only 2.54 Å apart, 13 neighbours at 2.63–3.36 Å and the next at 3.95)\n    -0.26 eV, counted as 12.7 sites/nm² (in place of one Mo, 0.1 Å from site 3, 13 neighbours at 2.74–3.19 Å and the next at 3.97)\n  Σ5(210) tilt, clean 2.24 J/m² at 0 K:\n    -1.12 eV, counted as 4.5 sites/nm² (in place of one Mo, 0.2 Å from site 3, 12 neighbours at 2.64–3.31 Å and the next at 3.84)\n    -1.02 eV, counted as 4.5 sites/nm² (in place of one Mo, 0.1 Å from site 4, 12 neighbours at 2.63–3.29 Å and the next at 3.85)\n    -0.82 eV, counted as 4.5 sites/nm² (in place of one Mo, 0.2 Å from site 7, 14 neighbours at 2.77–3.38 Å and the next at 4.12)\nTo the three boundaries together, at 900 K and a quarter of a monolayer, the free energy of segregation is -0.81 eV. It would be -0.95 without the vibrations and thermal expansion, which are the learned potential's, on the structures that it relaxed.", "cells": [{"cell": "clean grain", "k_mesh": [6, 6, 6], "energy_eV": -635852.1504372944, "stress_GPa": [[0.0661, 0.0, -0.0], [0.0, 0.0661, 0.0], [-0.0, 0.0, 0.0661]], "total_site_moment_bohr_magnetons": 0.0, "start_made_by": "the ideal lattice", "start_angstrom": {"symbols": ["Mo", "Mo", "Mo", "Mo", "Mo", "Mo", "Mo", "Mo", "Mo", "Mo", "Mo", "Mo", "Mo", "Mo", "Mo", "Mo", "Mo", "Mo", "Mo", "Mo", "Mo", "Mo", "Mo", "Mo", "Mo", "Mo", "Mo", "Mo", "Mo", "Mo", "Mo", "Mo", "Mo", "Mo", "Mo", "Mo", "Mo", "Mo", "Mo", "Mo", "Mo", "Mo", "Mo", "Mo", "Mo", "Mo", "Mo", "Mo", "Mo", "Mo", "Mo", "Mo", "Mo", "Mo", "Mo", "Mo", "Mo", "Mo", "Mo", "Mo", "Mo", "Mo", "Mo", "Mo", "Mo", "Mo", "Mo", "Mo", "Mo", "Mo", "Mo", "Mo", "Mo", "Mo", "Mo", "Mo", "Mo", "Mo", "Mo", "Mo", "Mo", "Mo", "Mo", "Mo", "Mo", "Mo", "Mo", "Mo", "Mo", "Mo", "Mo", "Mo", "Mo", "Mo", "Mo", "Mo", "Mo", "Mo", "Mo", "Mo", "Mo", "Mo", "Mo", "Mo", "Mo", "Mo", "Mo", "Mo", "Mo", "Mo", "Mo", "Mo", "Mo", "Mo", "Mo", "Mo", "Mo", "Mo", "Mo", "Mo", "Mo", "Mo", "Mo", "Mo", "Mo", "Mo", "Mo", "Mo"], "cell": [[12.6044, 0.0, 0.0], [0.0, 12.6044, 0.0], [0.0, 0.0, 12.6044]], "positions": [[0.0, 0.0, 0.0], [1.57555, 1.57555, 1.57555], [0.0, 0.0, 3.1511], [1.57555, 1.57555, 4.72665], [0.0, 0.0, 6.3022], [1.57555, 1.57555, 7.87775], [0.0, 0.0, 9.4533], [1.57555, 1.57555, 11.02885], [0.0, 3.1511, 0.0], [1.57555, 4.72665, 1.57555], [0.0, 3.1511, 3.1511], [1.57555, 4.72665, 4.72665], [0.0, 3.1511, 6.3022], [1.57555, 4.72665, 7.87775], [0.0, 3.1511, 9.4533], [1.57555, 4.72665, 11.02885], [0.0, 6.3022, 0.0], [1.57555, 7.87775, 1.57555], [0.0, 6.3022, 3.1511], [1.57555, 7.87775, 4.72665], [0.0, 6.3022, 6.3022], [1.57555, 7.87775, 7.87775], [0.0, 6.3022, 9.4533], [1.57555, 7.87775, 11.02885], [0.0, 9.4533, 0.0], [1.57555, 11.02885, 1.57555], [0.0, 9.4533, 3.1511], [1.57555, 11.02885, 4.72665], [0.0, 9.4533, 6.3022], [1.57555, 11.02885, 7.87775], [0.0, 9.4533, 9.4533], [1.57555, 11.02885, 11.02885], [3.1511, 0.0, 0.0], [4.72665, 1.57555, 1.57555], [3.1511, 0.0, 3.1511], [4.72665, 1.57555, 4.72665], [3.1511, 0.0, 6.3022], [4.72665, 1.57555, 7.87775], [3.1511, 0.0, 9.4533], [4.72665, 1.57555, 11.02885], [3.1511, 3.1511, 0.0], [4.72665, 4.72665, 1.57555], [3.1511, 3.1511, 3.1511], [4.72665, 4.72665, 4.72665], [3.1511, 3.1511, 6.3022], [4.72665, 4.72665, 7.87775], [3.1511, 3.1511, 9.4533], [4.72665, 4.72665, 11.02885], [3.1511, 6.3022, 0.0], [4.72665, 7.87775, 1.57555], [3.1511, 6.3022, 3.1511], [4.72665, 7.87775, 4.72665], [3.1511, 6.3022, 6.3022], [4.72665, 7.87775, 7.87775], [3.1511, 6.3022, 9.4533], [4.72665, 7.87775, 11.02885], [3.1511, 9.4533, 0.0], [4.72665, 11.02885, 1.57555], [3.1511, 9.4533, 3.1511], [4.72665, 11.02885, 4.72665], [3.1511, 9.4533, 6.3022], [4.72665, 11.02885, 7.87775], [3.1511, 9.4533, 9.4533], [4.72665, 11.02885, 11.02885], [6.3022, 0.0, 0.0], [7.87775, 1.57555, 1.57555], [6.3022, 0.0, 3.1511], [7.87775, 1.57555, 4.72665], [6.3022, 0.0, 6.3022], [7.87775, 1.57555, 7.87775], [6.3022, 0.0, 9.4533], [7.87775, 1.57555, 11.02885], [6.3022, 3.1511, 0.0], [7.87775, 4.72665, 1.57555], [6.3022, 3.1511, 3.1511], [7.87775, 4.72665, 4.72665], [6.3022, 3.1511, 6.3022], [7.87775, 4.72665, 7.87775], [6.3022, 3.1511, 9.4533], [7.87775, 4.72665, 11.02885], [6.3022, 6.3022, 0.0], [7.87775, 7.87775, 1.57555], [6.3022, 6.3022, 3.1511], [7.87775, 7.87775, 4.72665], [6.3022, 6.3022, 6.3022], [7.87775, 7.87775, 7.87775], [6.3022, 6.3022, 9.4533], [7.87775, 7.87775, 11.02885], [6.3022, 9.4533, 0.0], [7.87775, 11.02885, 1.57555], [6.3022, 9.4533, 3.1511], [7.87775, 11.02885, 4.72665], [6.3022, 9.4533, 6.3022], [7.87775, 11.02885, 7.87775], [6.3022, 9.4533, 9.4533], [7.87775, 11.02885, 11.02885], [9.4533, 0.0, 0.0], [11.02885, 1.57555, 1.57555], [9.4533, 0.0, 3.1511], [11.02885, 1.57555, 4.72665], [9.4533, 0.0, 6.3022], [11.02885, 1.57555, 7.87775], [9.4533, 0.0, 9.4533], [11.02885, 1.57555, 11.02885], [9.4533, 3.1511, 0.0], [11.02885, 4.72665, 1.57555], [9.4533, 3.1511, 3.1511], [11.02885, 4.72665, 4.72665], [9.4533, 3.1511, 6.3022], [11.02885, 4.72665, 7.87775], [9.4533, 3.1511, 9.4533], [11.02885, 4.72665, 11.02885], [9.4533, 6.3022, 0.0], [11.02885, 7.87775, 1.57555], [9.4533, 6.3022, 3.1511], [11.02885, 7.87775, 4.72665], [9.4533, 6.3022, 6.3022], [11.02885, 7.87775, 7.87775], [9.4533, 6.3022, 9.4533], [11.02885, 7.87775, 11.02885], [9.4533, 9.4533, 0.0], [11.02885, 11.02885, 1.57555], [9.4533, 9.4533, 3.1511], [11.02885, 11.02885, 4.72665], [9.4533, 9.4533, 6.3022], [11.02885, 11.02885, 7.87775], [9.4533, 9.4533, 9.4533], [11.02885, 11.02885, 11.02885]]}, "relaxed_by_dft_angstrom": {"symbols": ["Mo", "Mo", "Mo", "Mo", "Mo", "Mo", "Mo", "Mo", "Mo", "Mo", "Mo", "Mo", "Mo", "Mo", "Mo", "Mo", "Mo", "Mo", "Mo", "Mo", "Mo", "Mo", "Mo", "Mo", "Mo", "Mo", "Mo", "Mo", "Mo", "Mo", "Mo", "Mo", "Mo", "Mo", "Mo", "Mo", "Mo", "Mo", "Mo", "Mo", "Mo", "Mo", "Mo", "Mo", "Mo", "Mo", "Mo", "Mo", "Mo", "Mo", "Mo", "Mo", "Mo", "Mo", "Mo", "Mo", "Mo", "Mo", "Mo", "Mo", "Mo", "Mo", "Mo", "Mo", "Mo", "Mo", "Mo", "Mo", "Mo", "Mo", "Mo", "Mo", "Mo", "Mo", "Mo", "Mo", "Mo", "Mo", "Mo", "Mo", "Mo", "Mo", "Mo", "Mo", "Mo", "Mo", "Mo", "Mo", "Mo", "Mo", "Mo", "Mo", "Mo", "Mo", "Mo", "Mo", "Mo", "Mo", "Mo", "Mo", "Mo", "Mo", "Mo", "Mo", "Mo", "Mo", "Mo", "Mo", "Mo", "Mo", "Mo", "Mo", "Mo", "Mo", "Mo", "Mo", "Mo", "Mo", "Mo", "Mo", "Mo", "Mo", "Mo", "Mo", "Mo", "Mo", "Mo", "Mo"], "cell": [[12.6044, 0.0, 0.0], [0.0, 12.6044, 0.0], [0.0, 0.0, 12.6044]], "positions": [[0.0, 0.0, 0.0], [1.57555, 1.57555, 1.57555], [0.0, 0.0, 3.1511], [1.57555, 1.57555, 4.72665], [0.0, 0.0, 6.3022], [1.57555, 1.57555, 7.87775], [0.0, 0.0, 9.4533], [1.57555, 1.57555, 11.02885], [0.0, 3.1511, 0.0], [1.57555, 4.72665, 1.57555], [0.0, 3.1511, 3.1511], [1.57555, 4.72665, 4.72665], [0.0, 3.1511, 6.3022], [1.57555, 4.72665, 7.87775], [0.0, 3.1511, 9.4533], [1.57555, 4.72665, 11.02885], [0.0, 6.3022, 0.0], [1.57555, 7.87775, 1.57555], [0.0, 6.3022, 3.1511], [1.57555, 7.87775, 4.72665], [0.0, 6.3022, 6.3022], [1.57555, 7.87775, 7.87775], [0.0, 6.3022, 9.4533], [1.57555, 7.87775, 11.02885], [0.0, 9.4533, 0.0], [1.57555, 11.02885, 1.57555], [0.0, 9.4533, 3.1511], [1.57555, 11.02885, 4.72665], [0.0, 9.4533, 6.3022], [1.57555, 11.02885, 7.87775], [0.0, 9.4533, 9.4533], [1.57555, 11.02885, 11.02885], [3.1511, 0.0, 0.0], [4.72665, 1.57555, 1.57555], [3.1511, 0.0, 3.1511], [4.72665, 1.57555, 4.72665], [3.1511, 0.0, 6.3022], [4.72665, 1.57555, 7.87775], [3.1511, 0.0, 9.4533], [4.72665, 1.57555, 11.02885], [3.1511, 3.1511, 0.0], [4.72665, 4.72665, 1.57555], [3.1511, 3.1511, 3.1511], [4.72665, 4.72665, 4.72665], [3.1511, 3.1511, 6.3022], [4.72665, 4.72665, 7.87775], [3.1511, 3.1511, 9.4533], [4.72665, 4.72665, 11.02885], [3.1511, 6.3022, 0.0], [4.72665, 7.87775, 1.57555], [3.1511, 6.3022, 3.1511], [4.72665, 7.87775, 4.72665], [3.1511, 6.3022, 6.3022], [4.72665, 7.87775, 7.87775], [3.1511, 6.3022, 9.4533], [4.72665, 7.87775, 11.02885], [3.1511, 9.4533, 0.0], [4.72665, 11.02885, 1.57555], [3.1511, 9.4533, 3.1511], [4.72665, 11.02885, 4.72665], [3.1511, 9.4533, 6.3022], [4.72665, 11.02885, 7.87775], [3.1511, 9.4533, 9.4533], [4.72665, 11.02885, 11.02885], [6.3022, 0.0, 0.0], [7.87775, 1.57555, 1.57555], [6.3022, 0.0, 3.1511], [7.87775, 1.57555, 4.72665], [6.3022, 0.0, 6.3022], [7.87775, 1.57555, 7.87775], [6.3022, 0.0, 9.4533], [7.87775, 1.57555, 11.02885], [6.3022, 3.1511, 0.0], [7.87775, 4.72665, 1.57555], [6.3022, 3.1511, 3.1511], [7.87775, 4.72665, 4.72665], [6.3022, 3.1511, 6.3022], [7.87775, 4.72665, 7.87775], [6.3022, 3.1511, 9.4533], [7.87775, 4.72665, 11.02885], [6.3022, 6.3022, 0.0], [7.87775, 7.87775, 1.57555], [6.3022, 6.3022, 3.1511], [7.87775, 7.87775, 4.72665], [6.3022, 6.3022, 6.3022], [7.87775, 7.87775, 7.87775], [6.3022, 6.3022, 9.4533], [7.87775, 7.87775, 11.02885], [6.3022, 9.4533, 0.0], [7.87775, 11.02885, 1.57555], [6.3022, 9.4533, 3.1511], [7.87775, 11.02885, 4.72665], [6.3022, 9.4533, 6.3022], [7.87775, 11.02885, 7.87775], [6.3022, 9.4533, 9.4533], [7.87775, 11.02885, 11.02885], [9.4533, 0.0, 0.0], [11.02885, 1.57555, 1.57555], [9.4533, 0.0, 3.1511], [11.02885, 1.57555, 4.72665], [9.4533, 0.0, 6.3022], [11.02885, 1.57555, 7.87775], [9.4533, 0.0, 9.4533], [11.02885, 1.57555, 11.02885], [9.4533, 3.1511, 0.0], [11.02885, 4.72665, 1.57555], [9.4533, 3.1511, 3.1511], [11.02885, 4.72665, 4.72665], [9.4533, 3.1511, 6.3022], [11.02885, 4.72665, 7.87775], [9.4533, 3.1511, 9.4533], [11.02885, 4.72665, 11.02885], [9.4533, 6.3022, 0.0], [11.02885, 7.87775, 1.57555], [9.4533, 6.3022, 3.1511], [11.02885, 7.87775, 4.72665], [9.4533, 6.3022, 6.3022], [11.02885, 7.87775, 7.87775], [9.4533, 6.3022, 9.4533], [11.02885, 7.87775, 11.02885], [9.4533, 9.4533, 0.0], [11.02885, 11.02885, 1.57555], [9.4533, 9.4533, 3.1511], [11.02885, 11.02885, 4.72665], [9.4533, 9.4533, 6.3022], [11.02885, 11.02885, 7.87775], [9.4533, 9.4533, 9.4533], [11.02885, 11.02885, 11.02885]]}}, {"cell": "grain with one Sn", "site": "in place of one Mo, 14 neighbours at 2.80–3.14 Å and the next at 4.47", "energy_from_the_grain_eV": 0.0, "k_mesh": [6, 6, 6], "energy_eV": -636922.5391356273, "stress_GPa": [[-0.4697, -0.0, -0.0], [-0.0, -0.4697, -0.0], [-0.0, -0.0, -0.4697]], "total_site_moment_bohr_magnetons": 0.0, "start_made_by": "relaxation in the learned potential PET-OMat", "start_angstrom": {"symbols": ["Sn", "Mo", "Mo", "Mo", "Mo", "Mo", "Mo", "Mo", "Mo", "Mo", "Mo", "Mo", "Mo", "Mo", "Mo", "Mo", "Mo", "Mo", "Mo", "Mo", "Mo", "Mo", "Mo", "Mo", "Mo", "Mo", "Mo", "Mo", "Mo", "Mo", "Mo", "Mo", "Mo", "Mo", "Mo", "Mo", "Mo", "Mo", "Mo", "Mo", "Mo", "Mo", "Mo", "Mo", "Mo", "Mo", "Mo", "Mo", "Mo", "Mo", "Mo", "Mo", "Mo", "Mo", "Mo", "Mo", "Mo", "Mo", "Mo", "Mo", "Mo", "Mo", "Mo", "Mo", "Mo", "Mo", "Mo", "Mo", "Mo", "Mo", "Mo", "Mo", "Mo", "Mo", "Mo", "Mo", "Mo", "Mo", "Mo", "Mo", "Mo", "Mo", "Mo", "Mo", "Mo", "Mo", "Mo", "Mo", "Mo", "Mo", "Mo", "Mo", "Mo", "Mo", "Mo", "Mo", "Mo", "Mo", "Mo", "Mo", "Mo", "Mo", "Mo", "Mo", "Mo", "Mo", "Mo", "Mo", "Mo", "Mo", "Mo", "Mo", "Mo", "Mo", "Mo", "Mo", "Mo", "Mo", "Mo", "Mo", "Mo", "Mo", "Mo", "Mo", "Mo", "Mo", "Mo", "Mo"], "cell": [[12.6044, 0.0, 0.0], [0.0, 12.6044, 0.0], [0.0, 0.0, 12.6044]], "positions": [[0.000457, 0.001355, 0.004553], [1.616982, 1.61788, 1.621078], [0.000457, 0.001355, 3.146211], [1.576688, 1.577586, 4.739497], [0.000457, 0.001355, 6.306753], [1.576688, 1.577586, 7.874008], [0.000457, 0.001355, 9.467295], [1.616982, 1.61788, 10.992428], [0.000457, 3.143013, 0.004553], [1.576688, 4.7363, 1.580783], [0.000457, 3.15904, 3.162237], [1.576227, 4.728863, 4.732061], [0.000457, 3.151476, 6.306753], [1.576227, 4.728863, 7.881445], [0.000457, 3.15904, 9.451268], [1.576688, 4.7363, 11.032722], [0.000457, 6.303555, 0.004553], [1.576688, 7.870811, 1.580783], [0.000457, 6.303555, 3.154673], [1.576227, 7.878248, 4.732061], [0.000457, 6.303555, 6.306753], [1.576227, 7.878248, 7.881445], [0.000457, 6.303555, 9.458832], [1.576688, 7.870811, 11.032722], [0.000457, 9.464097, 0.004553], [1.616982, 10.989231, 1.621078], [0.000457, 9.448071, 3.162237], [1.576688, 11.029525, 4.739497], [0.000457, 9.455635, 6.306753], [1.576688, 11.029525, 7.874008], [0.000457, 9.448071, 9.451268], [1.616982, 10.989231, 10.992428], [3.142115, 0.001355, 0.004553], [4.735402, 1.577586, 1.580783], [3.158142, 0.001355, 3.162237], [4.727965, 1.577125, 4.732061], [3.150578, 0.001355, 6.306753], [4.727965, 1.577125, 7.881445], [3.158142, 0.001355, 9.451268], [4.735402, 1.577586, 11.032722], [3.158142, 3.15904, 0.004553], [4.727965, 4.728863, 1.580322], [3.156047, 3.156945, 3.160142], [4.729898, 4.730796, 4.733994], [3.151281, 3.152179, 6.306753], [4.729898, 4.730796, 7.879512], [3.156047, 3.156945, 9.453363], [4.727965, 4.728863, 11.033183], [3.150578, 6.303555, 0.004553], [4.727965, 7.878248, 1.580322], [3.151281, 6.303555, 3.155376], [4.729898, 7.876315, 4.733994], [3.153418, 6.303555, 6.306753], [4.729898, 7.876315, 7.879512], [3.151281, 6.303555, 9.458129], [4.727965, 7.878248, 11.033183], [3.158142, 9.448071, 0.004553], [4.735402, 11.029525, 1.580783], [3.156047, 9.450166, 3.160142], [4.727965, 11.029986, 4.732061], [3.151281, 9.454932, 6.306753], [4.727965, 11.029986, 7.881445], [3.156047, 9.450166, 9.453363], [4.735402, 11.029525, 11.032722], [6.302657, 0.001355, 0.004553], [7.869913, 1.577586, 1.580783], [6.302657, 0.001355, 3.154673], [7.877349, 1.577125, 4.732061], [6.302657, 0.001355, 6.306753], [7.877349, 1.577125, 7.881445], [6.302657, 0.001355, 9.458832], [7.869913, 1.577586, 11.032722], [6.302657, 3.151476, 0.004553], [7.877349, 4.728863, 1.580322], [6.302657, 3.152179, 3.155376], [7.875416, 4.730796, 4.733994], [6.302657, 3.154317, 6.306753], [7.875416, 4.730796, 7.879512], [6.302657, 3.152179, 9.458129], [7.877349, 4.728863, 11.033183], [6.302657, 6.303555, 0.004553], [7.877349, 7.878248, 1.580322], [6.302657, 6.303555, 3.157514], [7.875416, 7.876315, 4.733994], [6.302657, 6.303555, 6.306753], [7.875416, 7.876315, 7.879512], [6.302657, 6.303555, 9.455992], [7.877349, 7.878248, 11.033183], [6.302657, 9.455635, 0.004553], [7.869913, 11.029525, 1.580783], [6.302657, 9.454932, 3.155376], [7.877349, 11.029986, 4.732061], [6.302657, 9.452794, 6.306753], [7.877349, 11.029986, 7.881445], [6.302657, 9.454932, 9.458129], [7.869913, 11.029525, 11.032722], [9.463199, 0.001355, 0.004553], [10.988333, 1.61788, 1.621078], [9.447173, 0.001355, 3.162237], [11.028627, 1.577586, 4.739497], [9.454737, 0.001355, 6.306753], [11.028627, 1.577586, 7.874008], [9.447173, 0.001355, 9.451268], [10.988333, 1.61788, 10.992428], [9.447173, 3.15904, 0.004553], [11.028627, 4.7363, 1.580783], [9.449268, 3.156945, 3.160142], [11.029088, 4.728863, 4.732061], [9.454034, 3.152179, 6.306753], [11.029088, 4.728863, 7.881445], [9.449268, 3.156945, 9.453363], [11.028627, 4.7363, 11.032722], [9.454737, 6.303555, 0.004553], [11.028627, 7.870811, 1.580783], [9.454034, 6.303555, 3.155376], [11.029088, 7.878248, 4.732061], [9.451896, 6.303555, 6.306753], [11.029088, 7.878248, 7.881445], [9.454034, 6.303555, 9.458129], [11.028627, 7.870811, 11.032722], [9.447173, 9.448071, 0.004553], [10.988333, 10.989231, 1.621078], [9.449268, 9.450166, 3.160142], [11.028627, 11.029525, 4.739497], [9.454034, 9.454932, 6.306753], [11.028627, 11.029525, 7.874008], [9.449268, 9.450166, 9.453363], [10.988333, 10.989231, 10.992428]]}, "relaxed_by_dft_angstrom": {"symbols": ["Sn", "Mo", "Mo", "Mo", "Mo", "Mo", "Mo", "Mo", "Mo", "Mo", "Mo", "Mo", "Mo", "Mo", "Mo", "Mo", "Mo", "Mo", "Mo", "Mo", "Mo", "Mo", "Mo", "Mo", "Mo", "Mo", "Mo", "Mo", "Mo", "Mo", "Mo", "Mo", "Mo", "Mo", "Mo", "Mo", "Mo", "Mo", "Mo", "Mo", "Mo", "Mo", "Mo", "Mo", "Mo", "Mo", "Mo", "Mo", "Mo", "Mo", "Mo", "Mo", "Mo", "Mo", "Mo", "Mo", "Mo", "Mo", "Mo", "Mo", "Mo", "Mo", "Mo", "Mo", "Mo", "Mo", "Mo", "Mo", "Mo", "Mo", "Mo", "Mo", "Mo", "Mo", "Mo", "Mo", "Mo", "Mo", "Mo", "Mo", "Mo", "Mo", "Mo", "Mo", "Mo", "Mo", "Mo", "Mo", "Mo", "Mo", "Mo", "Mo", "Mo", "Mo", "Mo", "Mo", "Mo", "Mo", "Mo", "Mo", "Mo", "Mo", "Mo", "Mo", "Mo", "Mo", "Mo", "Mo", "Mo", "Mo", "Mo", "Mo", "Mo", "Mo", "Mo", "Mo", "Mo", "Mo", "Mo", "Mo", "Mo", "Mo", "Mo", "Mo", "Mo", "Mo", "Mo", "Mo"], "cell": [[12.6044, 0.0, 0.0], [0.0, 12.6044, 0.0], [0.0, 0.0, 12.6044]], "positions": [[0.000457, 0.001355, 0.004553], [1.618843, 1.619741, 1.622938], [0.000457, 0.001355, 3.142173], [1.575678, 1.576576, 4.739026], [0.000457, 0.001355, 6.306753], [1.575678, 1.576576, 7.87448], [0.000457, 0.001355, 9.471333], [1.618843, 1.619741, 10.990567], [0.000457, 3.138975, 0.004553], [1.575678, 4.735828, 1.579773], [0.000457, 3.164467, 3.167665], [1.576843, 4.727086, 4.730284], [0.000457, 3.151483, 6.306753], [1.576843, 4.727086, 7.883222], [0.000457, 3.164467, 9.445841], [1.575678, 4.735828, 11.033732], [0.000457, 6.303555, 0.004553], [1.575678, 7.871283, 1.579773], [0.000457, 6.303555, 3.15468], [1.576843, 7.880025, 4.730284], [0.000457, 6.303555, 6.306753], [1.576843, 7.880025, 7.883222], [0.000457, 6.303555, 9.458825], [1.575678, 7.871283, 11.033732], [0.000457, 9.468135, 0.004553], [1.618843, 10.98737, 1.622938], [0.000457, 9.442644, 3.167665], [1.575678, 11.030535, 4.739026], [0.000457, 9.455628, 6.306753], [1.575678, 11.030535, 7.87448], [0.000457, 9.442644, 9.445841], [1.618843, 10.98737, 10.990567], [3.138077, 0.001355, 0.004553], [4.73493, 1.576576, 1.579773], [3.163569, 0.001355, 3.167665], [4.726188, 1.577741, 4.730284], [3.150585, 0.001355, 6.306753], [4.726188, 1.577741, 7.883222], [3.163569, 0.001355, 9.445841], [4.73493, 1.576576, 11.033732], [3.163569, 3.164467, 0.004553], [4.726188, 4.727086, 1.580938], [3.154473, 3.155371, 3.158569], [4.729397, 4.730295, 4.733493], [3.150435, 3.151333, 6.306753], [4.729397, 4.730295, 7.880013], [3.154473, 3.155371, 9.454937], [4.726188, 4.727086, 11.032567], [3.150585, 6.303555, 0.004553], [4.726188, 7.880025, 1.580938], [3.150435, 6.303555, 3.15453], [4.729397, 7.876815, 4.733493], [3.157638, 6.303555, 6.306753], [4.729397, 7.876815, 7.880013], [3.150435, 6.303555, 9.458975], [4.726188, 7.880025, 11.032567], [3.163569, 9.442644, 0.004553], [4.73493, 11.030535, 1.579773], [3.154473, 9.45174, 3.158569], [4.726188, 11.02937, 4.730284], [3.150435, 9.455778, 6.306753], [4.726188, 11.02937, 7.883222], [3.154473, 9.45174, 9.454937], [4.73493, 11.030535, 11.033732], [6.302657, 0.001355, 0.004553], [7.870384, 1.576576, 1.579773], [6.302657, 0.001355, 3.15468], [7.879126, 1.577741, 4.730284], [6.302657, 0.001355, 6.306753], [7.879126, 1.577741, 7.883222], [6.302657, 0.001355, 9.458825], [7.870384, 1.576576, 11.033732], [6.302657, 3.151483, 0.004553], [7.879126, 4.727086, 1.580938], [6.302657, 3.151333, 3.15453], [7.875917, 4.730295, 4.733493], [6.302657, 3.158536, 6.306753], [7.875917, 4.730295, 7.880013], [6.302657, 3.151333, 9.458975], [7.879126, 4.727086, 11.032567], [6.302657, 6.303555, 0.004553], [7.879126, 7.880025, 1.580938], [6.302657, 6.303555, 3.161734], [7.875917, 7.876815, 4.733493], [6.302657, 6.303555, 6.306753], [7.875917, 7.876815, 7.880013], [6.302657, 6.303555, 9.451772], [7.879126, 7.880025, 11.032567], [6.302657, 9.455628, 0.004553], [7.870384, 11.030535, 1.579773], [6.302657, 9.455778, 3.15453], [7.879126, 11.02937, 4.730284], [6.302657, 9.448574, 6.306753], [7.879126, 11.02937, 7.883222], [6.302657, 9.455778, 9.458975], [7.870384, 11.030535, 11.033732], [9.467237, 0.001355, 0.004553], [10.986472, 1.619741, 1.622938], [9.441745, 0.001355, 3.167665], [11.029637, 1.576576, 4.739026], [9.45473, 0.001355, 6.306753], [11.029637, 1.576576, 7.87448], [9.441745, 0.001355, 9.445841], [10.986472, 1.619741, 10.990567], [9.441745, 3.164467, 0.004553], [11.029637, 4.735828, 1.579773], [9.450842, 3.155371, 3.158569], [11.028472, 4.727086, 4.730284], [9.45488, 3.151333, 6.306753], [11.028472, 4.727086, 7.883222], [9.450842, 3.155371, 9.454937], [11.029637, 4.735828, 11.033732], [9.45473, 6.303555, 0.004553], [11.029637, 7.871283, 1.579773], [9.45488, 6.303555, 3.15453], [11.028472, 7.880025, 4.730284], [9.447676, 6.303555, 6.306753], [11.028472, 7.880025, 7.883222], [9.45488, 6.303555, 9.458975], [11.029637, 7.871283, 11.033732], [9.441745, 9.442644, 0.004553], [10.986472, 10.98737, 1.622938], [9.450842, 9.45174, 3.158569], [11.029637, 11.030535, 4.739026], [9.45488, 9.455778, 6.306753], [11.029637, 11.030535, 7.87448], [9.450842, 9.45174, 9.454937], [10.986472, 10.98737, 10.990567]]}}, {"cell": "clean Σ3(111) tilt boundary", "k_mesh": [5, 5, 2], "energy_eV": -476871.49597638065, "stress_GPa": [[2.1327, -0.0106, -0.0031], [-0.0106, 2.119, -0.0477], [-0.0031, -0.0477, 0.9486]], "total_site_moment_bohr_magnetons": 0.0, "start_made_by": "relaxation in the learned potential PET-OMat", "start_angstrom": {"symbols": ["Mo", "Mo", "Mo", "Mo", "Mo", "Mo", "Mo", "Mo", "Mo", "Mo", "Mo", "Mo", "Mo", "Mo", "Mo", "Mo", "Mo", "Mo", "Mo", "Mo", "Mo", "Mo", "Mo", "Mo", "Mo", "Mo", "Mo", "Mo", "Mo", "Mo", "Mo", "Mo", "Mo", "Mo", "Mo", "Mo", "Mo", "Mo", "Mo", "Mo", "Mo", "Mo", "Mo", "Mo", "Mo", "Mo", "Mo", "Mo", "Mo", "Mo", "Mo", "Mo", "Mo", "Mo", "Mo", "Mo", "Mo", "Mo", "Mo", "Mo", "Mo", "Mo", "Mo", "Mo", "Mo", "Mo", "Mo", "Mo", "Mo", "Mo", "Mo", "Mo", "Mo", "Mo", "Mo", "Mo", "Mo", "Mo", "Mo", "Mo", "Mo", "Mo", "Mo", "Mo", "Mo", "Mo", "Mo", "Mo", "Mo", "Mo", "Mo", "Mo", "Mo", "Mo", "Mo", "Mo"], "cell": [[8.912657, 0.0, 0.0], [4.456328, 7.718587, 0.0], [-1.931076, 0.771859, 22.430559]], "positions": [[-0.902626, 1.562331, 17.290466], [1.399694, 2.72393, 18.512611], [3.628939, 4.012371, 19.229863], [-0.82497, 1.433999, 20.139424], [1.400977, 2.724007, 21.103054], [3.631038, 4.007791, 21.969558], [1.105023, 0.664023, 0.485486], [3.335085, 1.947806, 1.35199], [5.561031, 3.237814, 2.315621], [1.107122, 0.659443, 3.225182], [3.336367, 1.947883, 3.942433], [5.638687, 3.109482, 5.164578], [1.254547, 2.976905, 16.066221], [5.712955, 8.122096, 15.34456], [3.481143, 1.694458, 14.435229], [1.254851, 2.977047, 13.47698], [5.709964, 8.125701, 12.613772], [3.482292, 1.692371, 11.679407], [1.25377, 2.979443, 10.775637], [1.254262, 0.405406, 9.841272], [3.48121, 1.694767, 8.978065], [1.254918, 2.977355, 8.019815], [1.25127, 0.409011, 7.110484], [3.481514, 1.694908, 6.388823], [1.325538, 5.421625, 17.290466], [3.627858, 6.583223, 18.512611], [5.857103, 7.871664, 19.229863], [1.403195, 5.293293, 20.139424], [3.629141, 6.5833, 21.103054], [5.859202, 7.867084, 21.969558], [3.333187, 4.523316, 0.485486], [5.563249, 5.8071, 1.35199], [7.789195, 7.097108, 2.315621], [3.335286, 4.518736, 3.225182], [5.564531, 5.807177, 3.942433], [7.866851, 6.968776, 5.164578], [3.482712, 6.836199, 16.066221], [3.484791, 4.262803, 15.34456], [5.709307, 5.553752, 14.435229], [3.483015, 6.83634, 13.47698], [3.4818, 4.266408, 12.613772], [5.710456, 5.551664, 11.679407], [3.481934, 6.838736, 10.775637], [3.482426, 4.264699, 9.841272], [5.709375, 5.55406, 8.978065], [3.483082, 6.836649, 8.019815], [3.479435, 4.268304, 7.110484], [5.709678, 5.554202, 6.388823], [3.553702, 1.562331, 17.290466], [5.856023, 2.72393, 18.512611], [8.085267, 4.012371, 19.229863], [3.631359, 1.433999, 20.139424], [5.857305, 2.724007, 21.103054], [8.087367, 4.007791, 21.969558], [5.561351, 0.664023, 0.485486], [7.791413, 1.947806, 1.35199], [10.017359, 3.237814, 2.315621], [5.56345, 0.659443, 3.225182], [7.792695, 1.947883, 3.942433], [10.095016, 3.109482, 5.164578], [5.710876, 2.976905, 16.066221], [10.169283, 8.122096, 15.34456], [7.937472, 1.694458, 14.435229], [5.711179, 2.977047, 13.47698], [10.166292, 8.125701, 12.613772], [7.93862, 1.692371, 11.679407], [5.710098, 2.979443, 10.775637], [5.71059, 0.405406, 9.841272], [7.937539, 1.694767, 8.978065], [5.711246, 2.977355, 8.019815], [5.707599, 0.409011, 7.110484], [7.937842, 1.694908, 6.388823], [5.781867, 5.421625, 17.290466], [8.084187, 6.583223, 18.512611], [10.313432, 7.871664, 19.229863], [5.859523, 5.293293, 20.139424], [8.085469, 6.5833, 21.103054], [10.315531, 7.867084, 21.969558], [7.789516, 4.523316, 0.485486], [10.019577, 5.8071, 1.35199], [12.245523, 7.097108, 2.315621], [7.791615, 4.518736, 3.225182], [10.020859, 5.807177, 3.942433], [12.32318, 6.968776, 5.164578], [7.93904, 6.836199, 16.066221], [7.941119, 4.262803, 15.34456], [10.165636, 5.553752, 14.435229], [7.939343, 6.83634, 13.47698], [7.938128, 4.266408, 12.613772], [10.166784, 5.551664, 11.679407], [7.938262, 6.838736, 10.775637], [7.938754, 4.264699, 9.841272], [10.165703, 5.55406, 8.978065], [7.93941, 6.836649, 8.019815], [7.935763, 4.268304, 7.110484], [10.166006, 5.554202, 6.388823]]}, "relaxed_by_dft_angstrom": {"symbols": ["Mo", "Mo", "Mo", "Mo", "Mo", "Mo", "Mo", "Mo", "Mo", "Mo", "Mo", "Mo", "Mo", "Mo", "Mo", "Mo", "Mo", "Mo", "Mo", "Mo", "Mo", "Mo", "Mo", "Mo", "Mo", "Mo", "Mo", "Mo", "Mo", "Mo", "Mo", "Mo", "Mo", "Mo", "Mo", "Mo", "Mo", "Mo", "Mo", "Mo", "Mo", "Mo", "Mo", "Mo", "Mo", "Mo", "Mo", "Mo", "Mo", "Mo", "Mo", "Mo", "Mo", "Mo", "Mo", "Mo", "Mo", "Mo", "Mo", "Mo", "Mo", "Mo", "Mo", "Mo", "Mo", "Mo", "Mo", "Mo", "Mo", "Mo", "Mo", "Mo", "Mo", "Mo", "Mo", "Mo", "Mo", "Mo", "Mo", "Mo", "Mo", "Mo", "Mo", "Mo", "Mo", "Mo", "Mo", "Mo", "Mo", "Mo", "Mo", "Mo", "Mo", "Mo", "Mo", "Mo"], "cell": [[8.912657, 0.0, 0.0], [4.456328, 7.718587, 0.0], [-1.931076, 0.771859, 22.430559]], "positions": [[-0.900266, 1.562659, 17.299248], [1.403379, 2.722577, 18.505559], [3.626514, 4.017454, 19.21225], [-0.82319, 1.432791, 20.157596], [1.39836, 2.728034, 21.085466], [3.630454, 4.008203, 21.99138], [1.105607, 0.66361, 0.463664], [3.337702, 1.943779, 1.369579], [5.559251, 3.239023, 2.297448], [1.109548, 0.654359, 3.242795], [3.332682, 1.949237, 3.949485], [5.636327, 3.109155, 5.155797], [1.253321, 2.978602, 16.075356], [5.714002, 8.118224, 15.353528], [3.479322, 1.69687, 14.428457], [1.25583, 2.973703, 13.498294], [5.709014, 8.126909, 12.601157], [3.481327, 1.693572, 11.690782], [1.254734, 2.978241, 10.764262], [1.255211, 0.404198, 9.853887], [3.480231, 1.69811, 8.95675], [1.256739, 2.974943, 8.026587], [1.250223, 0.412883, 7.101516], [3.48274, 1.693211, 6.379689], [1.327898, 5.421952, 17.299248], [3.631543, 6.58187, 18.505559], [5.854678, 7.876748, 19.21225], [1.404974, 5.292084, 20.157596], [3.626524, 6.587328, 21.085466], [5.858618, 7.867497, 21.99138], [3.333771, 4.522904, 0.463664], [5.565866, 5.803073, 1.369579], [7.787415, 7.098316, 2.297448], [3.337712, 4.513653, 3.242795], [5.560846, 5.80853, 3.949485], [7.864491, 6.968448, 5.155797], [3.481485, 6.837896, 16.075356], [3.485838, 4.258931, 15.353528], [5.707486, 5.556164, 14.428457], [3.483994, 6.832996, 13.498294], [3.48085, 4.267615, 12.601157], [5.709491, 5.552866, 11.690782], [3.482898, 6.837535, 10.764262], [3.483375, 4.263492, 9.853887], [5.708395, 5.557404, 8.95675], [3.484903, 6.834237, 8.026587], [3.478387, 4.272176, 7.101516], [5.710904, 5.552505, 6.379689], [3.556062, 1.562659, 17.299248], [5.859707, 2.722577, 18.505559], [8.082842, 4.017454, 19.21225], [3.633139, 1.432791, 20.157596], [5.854688, 2.728034, 21.085466], [8.086783, 4.008203, 21.99138], [5.561936, 0.66361, 0.463664], [7.79403, 1.943779, 1.369579], [10.01558, 3.239023, 2.297448], [5.565876, 0.654359, 3.242795], [7.789011, 1.949237, 3.949485], [10.092656, 3.109155, 5.155797], [5.70965, 2.978602, 16.075356], [10.17033, 8.118224, 15.353528], [7.935651, 1.69687, 14.428457], [5.712159, 2.973703, 13.498294], [10.165342, 8.126909, 12.601157], [7.937656, 1.693572, 11.690782], [5.711063, 2.978241, 10.764262], [5.71154, 0.404198, 9.853887], [7.936559, 1.69811, 8.95675], [5.713068, 2.974943, 8.026587], [5.706552, 0.412883, 7.101516], [7.939069, 1.693211, 6.379689], [5.784226, 5.421952, 17.299248], [8.087871, 6.58187, 18.505559], [10.311006, 7.876748, 19.21225], [5.861303, 5.292084, 20.157596], [8.082852, 6.587328, 21.085466], [10.314947, 7.867497, 21.99138], [7.7901, 4.522904, 0.463664], [10.022194, 5.803073, 1.369579], [12.243744, 7.098316, 2.297448], [7.79404, 4.513653, 3.242795], [10.017175, 5.80853, 3.949485], [12.32082, 6.968448, 5.155797], [7.937814, 6.837896, 16.075356], [7.942166, 4.258931, 15.353528], [10.163815, 5.556164, 14.428457], [7.940323, 6.832996, 13.498294], [7.937178, 4.267615, 12.601157], [10.16582, 5.552866, 11.690782], [7.939227, 6.837535, 10.764262], [7.939704, 4.263492, 9.853887], [10.164723, 5.557404, 8.95675], [7.941232, 6.834237, 8.026587], [7.934716, 4.272176, 7.101516], [10.167233, 5.552505, 6.379689]]}}, {"cell": "Σ3(111) tilt boundary with one Sn", "site": "in place of one Mo, 0.0 Å from site 3, 14 neighbours at 2.85–3.33 Å and the next at 4.45", "energy_from_the_grain_eV": -1.173, "k_mesh": [5, 5, 2], "energy_eV": -477943.0525148877, "stress_GPa": [[1.3309, 0.0028, 0.1513], [0.0028, 1.3103, -0.2897], [0.1513, -0.2897, 0.0208]], "total_site_moment_bohr_magnetons": 0.0, "start_made_by": "relaxation in the learned potential PET-OMat", "start_angstrom": {"symbols": ["Mo", "Mo", "Mo", "Mo", "Mo", "Mo", "Mo", "Mo", "Mo", "Mo", "Mo", "Mo", "Mo", "Mo", "Mo", "Mo", "Mo", "Mo", "Mo", "Mo", "Mo", "Mo", "Mo", "Mo", "Mo", "Mo", "Mo", "Mo", "Mo", "Mo", "Mo", "Mo", "Mo", "Mo", "Mo", "Mo", "Mo", "Mo", "Mo", "Mo", "Mo", "Mo", "Mo", "Mo", "Mo", "Mo", "Mo", "Mo", "Sn", "Mo", "Mo", "Mo", "Mo", "Mo", "Mo", "Mo", "Mo", "Mo", "Mo", "Mo", "Mo", "Mo", "Mo", "Mo", "Mo", "Mo", "Mo", "Mo", "Mo", "Mo", "Mo", "Mo", "Mo", "Mo", "Mo", "Mo", "Mo", "Mo", "Mo", "Mo", "Mo", "Mo", "Mo", "Mo", "Mo", "Mo", "Mo", "Mo", "Mo", "Mo", "Mo", "Mo", "Mo", "Mo", "Mo", "Mo"], "cell": [[8.912657, 0.0, 0.0], [4.456328, 7.718587, 0.0], [-1.931076, 0.771859, 22.430559]], "positions": [[-0.896681, 1.537742, 17.311692], [1.336401, 2.769347, 18.562347], [3.626409, 4.038295, 19.210383], [-0.82149, 1.437285, 20.19441], [1.389951, 2.752836, 21.108299], [3.634739, 4.026039, 22.002147], [1.108514, 0.676284, 0.478887], [3.341358, 1.960743, 1.383367], [5.562744, 3.252257, 2.308405], [1.112818, 0.669834, 3.255066], [3.335014, 1.966829, 3.958763], [5.63781, 3.114833, 5.161851], [1.238706, 2.992492, 16.086479], [5.706997, 8.106835, 15.348446], [3.480013, 1.687393, 14.388574], [1.248209, 2.969126, 13.495113], [5.707656, 8.119847, 12.595707], [3.481073, 1.684531, 11.692647], [1.253645, 2.969907, 10.763532], [1.25671, 0.398381, 9.853287], [3.478708, 1.691799, 8.952676], [1.254781, 2.968573, 8.026998], [1.248454, 0.407536, 7.102077], [3.481485, 1.688167, 6.384687], [1.353637, 5.439791, 17.303376], [3.630344, 6.606108, 18.511254], [5.851948, 7.891753, 19.223905], [1.417793, 5.316383, 20.186123], [3.63205, 6.600746, 21.088055], [5.862659, 7.883462, 22.00614], [3.34033, 4.542449, 0.478025], [5.569257, 5.819438, 1.380579], [7.793979, 7.116617, 2.308874], [3.341563, 4.530315, 3.25412], [5.56474, 5.82508, 3.957238], [7.865168, 6.971565, 5.161939], [3.484263, 6.824079, 16.081233], [3.485138, 4.262957, 15.337081], [5.694011, 5.553272, 14.400578], [3.480158, 6.829082, 13.505007], [3.47902, 4.258272, 12.591933], [5.704521, 5.546737, 11.685511], [3.481604, 6.830181, 10.762826], [3.482353, 4.252725, 9.852936], [5.706605, 5.550783, 8.955979], [3.483543, 6.827583, 8.029074], [3.476959, 4.267271, 7.101862], [5.708697, 5.54818, 6.383479], [3.564808, 1.570866, 17.300911], [5.913082, 2.746644, 18.526792], [8.072666, 4.053667, 19.220424], [3.636662, 1.452058, 20.207616], [5.86508, 2.752029, 21.102845], [8.087976, 4.02808, 22.006176], [5.564376, 0.681502, 0.472218], [7.796043, 1.961287, 1.381285], [10.018544, 3.256014, 2.309149], [5.569505, 0.669918, 3.264261], [7.793667, 1.966977, 3.959101], [10.09382, 3.113837, 5.161547], [5.74289, 3.015016, 16.059336], [10.170674, 8.106388, 15.366044], [7.935695, 1.677265, 14.421909], [5.721175, 2.969238, 13.489863], [10.165587, 8.118682, 12.601068], [7.937309, 1.680972, 11.687924], [5.710522, 2.969449, 10.762549], [5.708252, 0.39834, 9.853422], [7.935683, 1.690701, 8.957676], [5.712279, 2.968623, 8.027397], [5.705692, 0.407307, 7.102325], [7.937175, 1.687515, 6.384149], [5.760538, 5.443147, 17.292826], [8.105234, 6.576679, 18.505315], [10.324544, 7.888303, 19.239295], [5.855572, 5.316024, 20.173962], [8.085127, 6.597344, 21.09886], [10.316873, 7.884633, 22.011382], [7.789721, 4.542413, 0.47645], [10.024578, 5.820405, 1.380456], [12.243753, 7.116929, 2.309865], [7.797048, 4.530144, 3.252604], [10.020386, 5.823821, 3.959189], [12.322671, 6.972185, 5.162301], [7.921791, 6.754945, 16.031517], [7.953981, 4.231174, 15.353296], [10.173101, 5.552946, 14.411868], [7.940326, 6.811808, 13.485071], [7.938304, 4.256218, 12.596199], [10.169167, 5.546445, 11.686537], [7.938802, 6.829704, 10.760668], [7.938928, 4.255654, 9.852505], [10.164405, 5.550505, 8.956968], [7.939765, 6.827085, 8.027561], [7.933256, 4.266543, 7.102679], [10.165815, 5.548024, 6.384577]]}, "relaxed_by_dft_angstrom": {"symbols": ["Mo", "Mo", "Mo", "Mo", "Mo", "Mo", "Mo", "Mo", "Mo", "Mo", "Mo", "Mo", "Mo", "Mo", "Mo", "Mo", "Mo", "Mo", "Mo", "Mo", "Mo", "Mo", "Mo", "Mo", "Mo", "Mo", "Mo", "Mo", "Mo", "Mo", "Mo", "Mo", "Mo", "Mo", "Mo", "Mo", "Mo", "Mo", "Mo", "Mo", "Mo", "Mo", "Mo", "Mo", "Mo", "Mo", "Mo", "Mo", "Sn", "Mo", "Mo", "Mo", "Mo", "Mo", "Mo", "Mo", "Mo", "Mo", "Mo", "Mo", "Mo", "Mo", "Mo", "Mo", "Mo", "Mo", "Mo", "Mo", "Mo", "Mo", "Mo", "Mo", "Mo", "Mo", "Mo", "Mo", "Mo", "Mo", "Mo", "Mo", "Mo", "Mo", "Mo", "Mo", "Mo", "Mo", "Mo", "Mo", "Mo", "Mo", "Mo", "Mo", "Mo", "Mo", "Mo", "Mo"], "cell": [[8.912657, 0.0, 0.0], [4.456328, 7.718587, 0.0], [-1.931076, 0.771859, 22.430559]], "positions": [[-0.899972, 1.533798, 17.302261], [1.319488, 2.798718, 18.567807], [3.614624, 4.053094, 19.243339], [-0.835415, 1.459725, 20.188582], [1.376157, 2.771342, 21.124657], [3.62195, 4.040685, 22.005823], [1.096981, 0.692418, 0.492258], [3.331213, 1.974576, 1.388959], [5.552882, 3.265456, 2.315665], [1.103741, 0.679888, 3.265983], [3.327654, 1.979033, 3.962338], [5.636792, 3.117771, 5.163604], [1.245577, 2.966074, 16.070892], [5.719463, 8.087751, 15.323268], [3.492261, 1.667231, 14.400592], [1.253038, 2.957915, 13.476212], [5.721191, 8.103831, 12.593015], [3.490664, 1.670917, 11.676263], [1.262582, 2.957671, 10.75658], [1.265521, 0.387329, 9.846487], [3.485869, 1.681881, 8.949505], [1.261031, 2.959049, 8.019675], [1.252479, 0.398671, 7.093389], [3.488619, 1.678859, 6.382354], [1.358449, 5.444506, 17.302576], [3.61705, 6.623411, 18.520265], [5.839787, 7.909474, 19.255399], [1.400039, 5.336681, 20.183397], [3.623859, 6.614845, 21.098836], [5.852583, 7.904366, 22.007572], [3.329257, 4.560651, 0.491714], [5.559035, 5.835179, 1.379628], [7.784696, 7.132046, 2.317818], [3.332498, 4.541463, 3.26346], [5.560399, 5.832021, 3.96195], [7.863486, 6.973953, 5.163254], [3.495781, 6.807095, 16.07073], [3.498263, 4.248511, 15.312005], [5.710225, 5.53204, 14.404914], [3.489828, 6.817113, 13.49476], [3.490885, 4.239892, 12.591148], [5.714196, 5.532463, 11.675734], [3.490678, 6.817305, 10.763263], [3.490407, 4.240751, 9.845323], [5.713735, 5.54056, 8.95159], [3.489717, 6.818789, 8.024748], [3.48218, 4.260804, 7.093853], [5.714655, 5.540515, 6.382343], [3.559736, 1.570893, 17.298154], [5.894769, 2.779206, 18.541415], [8.063517, 4.064498, 19.246891], [3.62147, 1.471408, 20.190113], [5.859931, 2.772419, 21.120776], [8.076865, 4.045232, 22.014557], [5.55404, 0.69829, 0.491182], [7.787509, 1.974363, 1.387596], [10.010701, 3.269408, 2.316854], [5.560619, 0.680923, 3.271742], [7.785769, 1.980687, 3.962068], [10.092316, 3.117325, 5.16338], [5.764983, 2.982593, 16.045896], [10.180589, 8.091137, 15.340386], [7.949364, 1.664476, 14.417091], [5.737574, 2.957226, 13.471646], [10.173848, 8.103516, 12.594669], [7.947624, 1.667165, 11.675844], [5.718255, 2.957596, 10.75454], [5.715393, 0.387383, 9.847932], [7.942841, 1.679819, 8.952359], [5.719053, 2.959476, 8.020648], [5.711383, 0.397912, 7.093625], [7.942546, 1.677334, 6.380854], [5.755004, 5.444187, 17.302915], [8.082138, 6.593294, 18.521512], [10.313759, 7.904519, 19.272969], [5.846398, 5.334553, 20.174819], [8.073619, 6.605328, 21.117261], [10.30361, 7.904566, 22.01], [7.779297, 4.559505, 0.4911], [10.016033, 5.835388, 1.387022], [12.235777, 7.130924, 2.320944], [7.789154, 4.541136, 3.260431], [10.011855, 5.835051, 3.964388], [12.323662, 6.973391, 5.163044], [7.945044, 6.733004, 16.024784], [7.960597, 4.22042, 15.333942], [10.182579, 5.529305, 14.411293], [7.9519, 6.792232, 13.468912], [7.947996, 4.24135, 12.586836], [10.179408, 5.531653, 11.676198], [7.946873, 6.81811, 10.753833], [7.94667, 4.24474, 9.845903], [10.171879, 5.540259, 8.952875], [7.946386, 6.817721, 8.022552], [7.938454, 4.257812, 7.097367], [10.172341, 5.540341, 6.384001]]}}, {"cell": "Σ3(111) tilt boundary with one Sn", "site": "in place of one Mo, 0.3 Å from site 2, 13 neighbours at 2.74–3.35 Å and the next at 3.69", "energy_from_the_grain_eV": -0.63, "k_mesh": [5, 5, 2], "energy_eV": -477942.51277710125, "stress_GPa": [[1.3195, 0.0023, 0.1509], [0.0023, 1.2991, -0.2697], [0.1509, -0.2697, 0.1532]], "total_site_moment_bohr_magnetons": 0.0, "start_made_by": "relaxation in the learned potential PET-OMat", "start_angstrom": {"symbols": ["Mo", "Mo", "Mo", "Mo", "Mo", "Mo", "Mo", "Mo", "Mo", "Mo", "Mo", "Mo", "Mo", "Mo", "Mo", "Mo", "Mo", "Mo", "Mo", "Mo", "Mo", "Mo", "Mo", "Mo", "Mo", "Mo", "Mo", "Mo", "Mo", "Mo", "Mo", "Mo", "Mo", "Mo", "Mo", "Mo", "Mo", "Mo", "Mo", "Mo", "Mo", "Mo", "Mo", "Mo", "Mo", "Mo", "Mo", "Mo", "Mo", "Mo", "Mo", "Mo", "Mo", "Mo", "Mo", "Mo", "Mo", "Mo", "Mo", "Mo", "Mo", "Mo", "Mo", "Mo", "Mo", "Mo", "Mo", "Mo", "Mo", "Mo", "Mo", "Mo", "Mo", "Mo", "Mo", "Mo", "Mo", "Mo", "Mo", "Mo", "Mo", "Sn", "Mo", "Mo", "Mo", "Mo", "Mo", "Mo", "Mo", "Mo", "Mo", "Mo", "Mo", "Mo", "Mo", "Mo"], "cell": [[8.912657, 0.0, 0.0], [4.456328, 7.718587, 0.0], [-1.931076, 0.771859, 22.430559]], "positions": [[-0.897296, 1.565421, 17.300976], [1.414613, 2.721354, 18.504178], [3.638226, 4.015574, 19.211097], [-0.815442, 1.427742, 20.156056], [1.410482, 2.725525, 21.082144], [3.637367, 4.000095, 21.990701], [1.115062, 0.656915, 0.445888], [3.350671, 1.941169, 1.369556], [5.538482, 3.214703, 2.281077], [1.124353, 0.647512, 3.223607], [3.35036, 1.943792, 3.970283], [5.627303, 3.096762, 5.158276], [1.245232, 2.986983, 16.077925], [5.706333, 8.126147, 15.359092], [3.470536, 1.705364, 14.433686], [1.247664, 2.98194, 13.50355], [5.700121, 8.135428, 12.60792], [3.47183, 1.702886, 11.697118], [1.245702, 2.987245, 10.772536], [1.242929, 0.412668, 9.861541], [3.470223, 1.708243, 8.963965], [1.250647, 2.9828, 8.041696], [1.232828, 0.421558, 7.111473], [3.468502, 1.711068, 6.39288], [1.329822, 5.422905, 17.300264], [3.650201, 6.576814, 18.505743], [5.866569, 7.875441, 19.211506], [1.417181, 5.294777, 20.156326], [3.635385, 6.585933, 21.078877], [5.872262, 7.871447, 21.990526], [3.347143, 4.523127, 0.447851], [5.595588, 5.789247, 1.361997], [7.80187, 7.136928, 2.281929], [3.353667, 4.511641, 3.228306], [5.475832, 5.863618, 3.974885], [7.871339, 6.998493, 5.158106], [3.471438, 6.846912, 16.079579], [3.478316, 4.267418, 15.358747], [5.69858, 5.564982, 14.435073], [3.475245, 6.841831, 13.503354], [3.472185, 4.276709, 12.607953], [5.700159, 5.56209, 11.698854], [3.47264, 6.847491, 10.773209], [3.473455, 4.276279, 9.861877], [5.696092, 5.569078, 8.968785], [3.472833, 6.846163, 8.024717], [3.468057, 4.289584, 7.111092], [5.70737, 5.558097, 6.401187], [3.557759, 1.565085, 17.301066], [5.871269, 2.728049, 18.504762], [8.095268, 4.015444, 19.211955], [3.650119, 1.427418, 20.155018], [5.867227, 2.721985, 21.076609], [8.106298, 4.000616, 21.992078], [5.57975, 0.65671, 0.443556], [7.8077, 1.957726, 1.363974], [10.065911, 3.213941, 2.284747], [5.581897, 0.648845, 3.217225], [7.80187, 1.824975, 3.961257], [10.111395, 3.098038, 5.159379], [5.701237, 2.986159, 16.077114], [10.163125, 8.126467, 15.358587], [7.927413, 1.704987, 14.434131], [5.703064, 2.982186, 13.503174], [10.156273, 8.135862, 12.60712], [7.928191, 1.703087, 11.69889], [5.700428, 2.987126, 10.771768], [5.703302, 0.413027, 9.860344], [7.926301, 1.707715, 8.966931], [5.696388, 2.982783, 8.038634], [5.703285, 0.42069, 7.108876], [7.930313, 1.729031, 6.401349], [5.787287, 5.423444, 17.295986], [8.092243, 6.576802, 18.505059], [10.323262, 7.874543, 19.198105], [5.87398, 5.288662, 20.17377], [8.09828, 6.585488, 21.077303], [10.327883, 7.863749, 22.002636], [7.804476, 4.520312, 0.428143], [10.01983, 5.789136, 1.364433], [12.258451, 7.09217, 2.250234], [7.811468, 4.505927, 3.490994], [10.131398, 5.866142, 3.971126], [12.31575, 6.985398, 5.148033], [7.931051, 6.847048, 16.077919], [7.934978, 4.267196, 15.358093], [10.15557, 5.564204, 14.433782], [7.931656, 6.842323, 13.503325], [7.927746, 4.276787, 12.609501], [10.156014, 5.56198, 11.699023], [7.929583, 6.848518, 10.771374], [7.929044, 4.274532, 9.865366], [10.155755, 5.568496, 8.968006], [7.930083, 6.852644, 8.035564], [7.921796, 4.287092, 7.144645], [10.143895, 5.550734, 6.401967]]}, "relaxed_by_dft_angstrom": {"symbols": ["Mo", "Mo", "Mo", "Mo", "Mo", "Mo", "Mo", "Mo", "Mo", "Mo", "Mo", "Mo", "Mo", "Mo", "Mo", "Mo", "Mo", "Mo", "Mo", "Mo", "Mo", "Mo", "Mo", "Mo", "Mo", "Mo", "Mo", "Mo", "Mo", "Mo", "Mo", "Mo", "Mo", "Mo", "Mo", "Mo", "Mo", "Mo", "Mo", "Mo", "Mo", "Mo", "Mo", "Mo", "Mo", "Mo", "Mo", "Mo", "Mo", "Mo", "Mo", "Mo", "Mo", "Mo", "Mo", "Mo", "Mo", "Mo", "Mo", "Mo", "Mo", "Mo", "Mo", "Mo", "Mo", "Mo", "Mo", "Mo", "Mo", "Mo", "Mo", "Mo", "Mo", "Mo", "Mo", "Mo", "Mo", "Mo", "Mo", "Mo", "Mo", "Sn", "Mo", "Mo", "Mo", "Mo", "Mo", "Mo", "Mo", "Mo", "Mo", "Mo", "Mo", "Mo", "Mo", "Mo"], "cell": [[8.912657, 0.0, 0.0], [4.456328, 7.718587, 0.0], [-1.931076, 0.771859, 22.430559]], "positions": [[-0.896461, 1.567165, 17.297431], [1.417227, 2.713684, 18.50034], [3.640342, 4.004973, 19.207296], [-0.814124, 1.418037, 20.144293], [1.417376, 2.715916, 21.08061], [3.640506, 3.987948, 21.97454], [1.122681, 0.644622, 0.446075], [3.357531, 1.927363, 1.348552], [5.546445, 3.19748, 2.282197], [1.14044, 0.640088, 3.190784], [3.361601, 1.932338, 3.983958], [5.627018, 3.108642, 5.154507], [1.2436, 2.990994, 16.076967], [5.704147, 8.128991, 15.362078], [3.465753, 1.711139, 14.431308], [1.244215, 2.988636, 13.50766], [5.694101, 8.14148, 12.613241], [3.466463, 1.710656, 11.701044], [1.241638, 2.996493, 10.781443], [1.230998, 0.42169, 9.865261], [3.462789, 1.718991, 8.972269], [1.245127, 2.996045, 8.050361], [1.227184, 0.433676, 7.117024], [3.461693, 1.718421, 6.412342], [1.328714, 5.424229, 17.294503], [3.661109, 6.567977, 18.501421], [5.87278, 7.872169, 19.211551], [1.422599, 5.29145, 20.143516], [3.640259, 6.576117, 21.07249], [5.879091, 7.865144, 21.971323], [3.354971, 4.512025, 0.448405], [5.604525, 5.77763, 1.349903], [7.81214, 7.125039, 2.278544], [3.360849, 4.490721, 3.191051], [5.481245, 5.848535, 3.975927], [7.865991, 6.983536, 5.165446], [3.462508, 6.853014, 16.080658], [3.477849, 4.271213, 15.361602], [5.695014, 5.570268, 14.44282], [3.471924, 6.847821, 13.50223], [3.468131, 4.285136, 12.612938], [5.697594, 5.569039, 11.703446], [3.46595, 6.857547, 10.781003], [3.466433, 4.293041, 9.86573], [5.684399, 5.582319, 8.980013], [3.464053, 6.858747, 7.999058], [3.46165, 4.296665, 7.114314], [5.71497, 5.56775, 6.411519], [3.555948, 1.567057, 17.294052], [5.875949, 2.731055, 18.503343], [8.102814, 4.006209, 19.209149], [3.658785, 1.417952, 20.141714], [5.873912, 2.711073, 21.073878], [8.11637, 3.98868, 21.977089], [5.588367, 0.643984, 0.444209], [7.814446, 1.957886, 1.361611], [10.076561, 3.198153, 2.290384], [5.581681, 0.639218, 3.186451], [7.812972, 1.795796, 3.969731], [10.112134, 3.103198, 5.161294], [5.696606, 2.981555, 16.077009], [10.160815, 8.130972, 15.352458], [7.925172, 1.71088, 14.43691], [5.698801, 2.98968, 13.505693], [10.152136, 8.142837, 12.612222], [7.923385, 1.714057, 11.704499], [5.690954, 2.996281, 10.780615], [5.700152, 0.422629, 9.863626], [7.920564, 1.711327, 8.982118], [5.687332, 2.99685, 8.046629], [5.695671, 0.433334, 7.115487], [7.920376, 1.7675, 6.419141], [5.788187, 5.42181, 17.306241], [8.087219, 6.565806, 18.500761], [10.327693, 7.867055, 19.185849], [5.878791, 5.280229, 20.171691], [8.106909, 6.575671, 21.073141], [10.33411, 7.855106, 21.997318], [7.811012, 4.50781, 0.43628], [10.020455, 5.775342, 1.355563], [12.268932, 7.078251, 2.259825], [7.819473, 4.492454, 3.504837], [10.153159, 5.85309, 3.975384], [12.311726, 6.99034, 5.100767], [7.934368, 6.855472, 16.076936], [7.930505, 4.271499, 15.360322], [10.152086, 5.568161, 14.435579], [7.926973, 6.848134, 13.505579], [7.92189, 4.283675, 12.616393], [10.148155, 5.568375, 11.703249], [7.922983, 6.861319, 10.781324], [7.922034, 4.28525, 9.862978], [10.154796, 5.580975, 8.981003], [7.921951, 6.865232, 8.048266], [7.915683, 4.295529, 7.185674], [10.113189, 5.559829, 6.415628]]}}, {"cell": "Σ3(111) tilt boundary with one Sn", "site": "in place of one Mo, 0.1 Å from site 1, with like sites only 2.45 Å apart, 11 neighbours at 2.56–3.02 Å and the next at 4.05", "energy_from_the_grain_eV": -0.285, "k_mesh": [5, 5, 2], "energy_eV": -477942.1543253797, "stress_GPa": [[1.3003, 0.0107, 0.0531], [0.0107, 1.3569, -0.0985], [0.0531, -0.0985, -0.3003]], "total_site_moment_bohr_magnetons": 0.0, "start_made_by": "relaxation in the learned potential PET-OMat", "start_angstrom": {"symbols": ["Mo", "Mo", "Mo", "Mo", "Mo", "Mo", "Mo", "Mo", "Mo", "Mo", "Mo", "Mo", "Mo", "Mo", "Mo", "Mo", "Mo", "Mo", "Mo", "Mo", "Mo", "Mo", "Mo", "Mo", "Mo", "Mo", "Mo", "Mo", "Mo", "Mo", "Mo", "Mo", "Mo", "Mo", "Mo", "Mo", "Mo", "Mo", "Mo", "Mo", "Mo", "Mo", "Mo", "Mo", "Mo", "Mo", "Mo", "Mo", "Mo", "Mo", "Mo", "Mo", "Mo", "Mo", "Mo", "Mo", "Mo", "Mo", "Mo", "Mo", "Mo", "Mo", "Mo", "Mo", "Mo", "Mo", "Mo", "Mo", "Mo", "Mo", "Mo", "Mo", "Mo", "Mo", "Mo", "Mo", "Mo", "Mo", "Mo", "Mo", "Mo", "Mo", "Sn", "Mo", "Mo", "Mo", "Mo", "Mo", "Mo", "Mo", "Mo", "Mo", "Mo", "Mo", "Mo", "Mo"], "cell": [[8.912657, 0.0, 0.0], [4.456328, 7.718587, 0.0], [-1.931076, 0.771859, 22.430559]], "positions": [[-0.897686, 1.563135, 17.299679], [1.423925, 2.704239, 18.501339], [3.64854, 3.999782, 19.202508], [-0.799746, 1.412639, 20.14822], [1.415542, 2.704031, 21.079176], [3.655411, 3.986057, 21.977825], [1.13172, 0.638614, 0.482012], [3.349414, 1.912401, 1.349688], [5.587195, 3.213326, 2.267394], [1.136802, 0.629866, 3.236615], [3.364991, 1.928199, 3.945529], [5.636942, 3.11176, 5.182652], [1.23763, 3.000434, 16.081371], [5.697927, 8.140147, 15.364123], [3.4623, 1.720362, 14.438576], [1.238468, 2.995462, 13.509463], [5.690593, 8.151862, 12.615178], [3.463601, 1.720374, 11.706181], [1.235486, 3.004537, 10.781718], [1.234544, 0.432566, 9.880117], [3.460817, 1.728322, 8.972779], [1.234899, 2.999641, 8.059016], [1.224971, 0.450168, 7.145977], [3.451337, 1.717141, 6.390493], [1.331446, 5.422326, 17.298314], [3.653386, 6.565266, 18.501732], [5.878133, 7.858481, 19.203972], [1.429427, 5.27135, 20.144825], [3.649837, 6.573239, 21.079317], [5.880977, 7.846443, 21.970414], [3.367317, 4.494827, 0.446637], [5.591537, 5.795007, 1.35057], [7.82606, 7.066518, 2.304419], [3.443779, 4.447069, 3.203735], [5.586218, 5.776637, 3.948738], [7.804621, 6.9985, 5.212551], [3.464996, 6.858465, 16.081449], [3.470958, 4.280096, 15.363745], [5.690273, 5.579017, 14.438803], [3.468385, 6.857581, 13.509325], [3.463549, 4.292029, 12.615758], [5.690263, 5.577212, 11.706263], [3.464148, 6.864518, 10.781043], [3.465618, 4.290298, 9.873348], [5.687508, 5.585086, 8.971178], [3.465813, 6.866637, 8.057458], [3.454527, 4.304624, 7.12294], [5.688721, 5.598524, 6.393769], [3.558845, 1.564471, 17.298745], [5.882481, 2.7044, 18.501389], [8.104872, 4.001393, 19.202547], [3.656546, 1.414661, 20.145101], [5.884531, 2.70367, 21.079292], [8.111657, 3.982008, 21.97146], [5.586972, 0.648492, 0.445106], [7.833048, 1.913089, 1.349933], [10.041635, 3.223757, 2.302734], [5.589861, 0.708159, 3.197737], [7.807187, 1.927805, 3.943151], [10.097881, 3.051826, 5.20508], [5.693322, 2.999884, 16.081713], [10.156044, 8.140257, 15.363016], [7.918644, 1.719785, 14.439948], [5.694915, 2.997381, 13.507948], [10.147686, 8.152691, 12.61549], [7.917711, 1.719913, 11.706771], [5.691047, 3.005779, 10.780648], [5.691343, 0.434793, 9.874002], [7.913858, 1.728468, 8.974388], [5.69114, 3.006392, 8.038062], [5.686477, 0.444256, 7.138278], [7.922983, 1.71974, 6.387502], [5.785955, 5.421888, 17.298769], [8.109109, 6.564133, 18.486503], [10.331784, 7.858523, 19.203366], [5.883468, 5.271038, 20.145487], [8.106497, 6.565967, 21.058306], [10.342521, 7.846684, 21.970952], [7.807868, 4.495452, 0.44593], [10.047619, 5.779982, 1.270687], [12.259172, 7.067193, 2.304404], [7.747779, 4.454529, 3.203831], [10.052648, 5.773429, 3.936503], [12.378602, 6.991021, 5.206473], [7.922114, 6.859556, 16.072626], [7.926917, 4.279504, 15.363566], [10.147021, 5.579066, 14.436129], [7.921295, 6.857674, 13.505113], [7.918398, 4.291489, 12.615695], [10.14735, 5.578429, 11.71479], [7.918671, 6.864899, 10.780793], [7.917162, 4.290263, 9.874295], [10.144005, 5.584947, 9.004893], [7.915928, 6.866681, 8.058244], [7.915476, 4.303151, 7.129789], [10.146066, 5.573796, 6.475774]]}, "relaxed_by_dft_angstrom": {"symbols": ["Mo", "Mo", "Mo", "Mo", "Mo", "Mo", "Mo", "Mo", "Mo", "Mo", "Mo", "Mo", "Mo", "Mo", "Mo", "Mo", "Mo", "Mo", "Mo", "Mo", "Mo", "Mo", "Mo", "Mo", "Mo", "Mo", "Mo", "Mo", "Mo", "Mo", "Mo", "Mo", "Mo", "Mo", "Mo", "Mo", "Mo", "Mo", "Mo", "Mo", "Mo", "Mo", "Mo", "Mo", "Mo", "Mo", "Mo", "Mo", "Mo", "Mo", "Mo", "Mo", "Mo", "Mo", "Mo", "Mo", "Mo", "Mo", "Mo", "Mo", "Mo", "Mo", "Mo", "Mo", "Mo", "Mo", "Mo", "Mo", "Mo", "Mo", "Mo", "Mo", "Mo", "Mo", "Mo", "Mo", "Mo", "Mo", "Mo", "Mo", "Mo", "Mo", "Sn", "Mo", "Mo", "Mo", "Mo", "Mo", "Mo", "Mo", "Mo", "Mo", "Mo", "Mo", "Mo", "Mo"], "cell": [[8.912657, 0.0, 0.0], [4.456328, 7.718587, 0.0], [-1.931076, 0.771859, 22.430559]], "positions": [[-0.899513, 1.565721, 17.295238], [1.423412, 2.696261, 18.499236], [3.649707, 3.996601, 19.205937], [-0.799011, 1.409801, 20.14652], [1.414983, 2.705491, 21.079771], [3.655171, 3.986058, 21.978404], [1.1319, 0.637817, 0.48852], [3.333053, 1.909985, 1.348372], [5.586219, 3.21597, 2.249478], [1.13304, 0.634333, 3.290617], [3.37899, 1.94483, 3.950101], [5.636555, 3.117658, 5.16197], [1.237844, 3.002849, 16.082976], [5.698033, 8.141394, 15.368982], [3.460733, 1.721359, 14.443827], [1.238707, 2.996384, 13.512251], [5.688715, 8.153542, 12.617445], [3.463275, 1.719101, 11.706114], [1.234643, 3.007567, 10.785295], [1.234928, 0.431689, 9.879558], [3.458724, 1.723185, 8.986809], [1.236666, 2.997287, 8.056032], [1.227934, 0.442215, 7.147289], [3.454745, 1.705153, 6.395242], [1.33079, 5.423429, 17.291552], [3.655921, 6.563885, 18.500228], [5.879045, 7.855794, 19.214216], [1.431056, 5.2682, 20.13449], [3.648403, 6.571521, 21.079472], [5.877754, 7.847305, 21.961945], [3.368124, 4.496086, 0.440502], [5.587763, 5.812696, 1.349868], [7.823516, 7.071233, 2.319363], [3.440444, 4.454812, 3.183215], [5.583503, 5.765897, 3.956523], [7.840542, 6.979779, 5.237574], [3.463366, 6.858899, 16.083133], [3.471832, 4.280727, 15.36541], [5.689229, 5.582019, 14.44344], [3.468109, 6.858077, 13.512748], [3.462796, 4.292989, 12.620198], [5.690586, 5.577775, 11.706218], [3.461087, 6.863669, 10.785199], [3.462457, 4.289389, 9.87449], [5.689518, 5.583879, 8.986741], [3.468013, 6.862238, 8.0609], [3.469052, 4.291009, 7.131365], [5.695436, 5.593568, 6.403619], [3.55919, 1.564272, 17.298576], [5.884654, 2.698748, 18.500669], [8.105348, 3.999582, 19.206959], [3.657201, 1.411548, 20.134893], [5.884614, 2.703785, 21.080203], [8.112083, 3.978677, 21.963045], [5.585188, 0.651123, 0.437467], [7.843256, 1.909854, 1.347625], [10.039474, 3.222643, 2.306757], [5.583317, 0.724746, 3.176485], [7.790075, 1.944456, 3.944726], [10.099447, 3.095628, 5.206463], [5.692519, 3.001828, 16.083074], [10.155468, 8.141877, 15.364124], [7.918929, 1.721222, 14.445709], [5.694261, 2.998536, 13.51045], [10.147137, 8.154404, 12.61962], [7.917949, 1.719004, 11.706381], [5.690104, 3.006801, 10.780723], [5.692564, 0.430162, 9.875087], [7.919691, 1.72346, 8.987899], [5.693544, 2.999772, 8.04279], [5.691443, 0.449421, 7.153965], [7.926256, 1.711005, 6.388602], [5.786421, 5.422993, 17.296127], [8.110254, 6.559865, 18.482538], [10.332275, 7.856084, 19.20929], [5.884106, 5.268709, 20.135358], [8.10631, 6.565033, 21.054598], [10.346023, 7.847062, 21.962291], [7.804777, 4.497494, 0.439292], [10.041527, 5.787777, 1.230288], [12.259065, 7.073821, 2.312027], [7.737199, 4.461891, 3.183283], [10.053076, 5.77683, 3.887959], [12.345575, 6.973577, 5.220002], [7.922253, 6.859807, 16.07007], [7.926497, 4.279889, 15.365003], [10.146273, 5.580975, 14.44164], [7.92145, 6.857869, 13.508001], [7.917085, 4.292192, 12.619781], [10.147119, 5.578733, 11.707609], [7.920718, 6.863751, 10.785362], [7.921418, 4.288664, 9.874758], [10.146599, 5.579811, 9.002733], [7.919802, 6.861369, 8.06369], [7.909822, 4.288264, 7.139772], [10.15008, 5.575039, 6.438731]]}}, {"cell": "clean Σ5(310) tilt boundary", "k_mesh": [4, 3, 2], "energy_eV": -536478.7036538422, "stress_GPa": [[3.341, 0.0, -0.0], [0.0, 1.9473, -0.0], [-0.0, -0.0, 0.4191]], "total_site_moment_bohr_magnetons": 0.0, "start_made_by": "relaxation in the learned potential PET-OMat", "start_angstrom": {"symbols": ["Mo", "Mo", "Mo", "Mo", "Mo", "Mo", "Mo", "Mo", "Mo", "Mo", "Mo", "Mo", "Mo", "Mo", "Mo", "Mo", "Mo", "Mo", "Mo", "Mo", "Mo", "Mo", "Mo", "Mo", "Mo", "Mo", "Mo", "Mo", "Mo", "Mo", "Mo", "Mo", "Mo", "Mo", "Mo", "Mo", "Mo", "Mo", "Mo", "Mo", "Mo", "Mo", "Mo", "Mo", "Mo", "Mo", "Mo", "Mo", "Mo", "Mo", "Mo", "Mo", "Mo", "Mo", "Mo", "Mo", "Mo", "Mo", "Mo", "Mo", "Mo", "Mo", "Mo", "Mo", "Mo", "Mo", "Mo", "Mo", "Mo", "Mo", "Mo", "Mo", "Mo", "Mo", "Mo", "Mo", "Mo", "Mo", "Mo", "Mo", "Mo", "Mo", "Mo", "Mo", "Mo", "Mo", "Mo", "Mo", "Mo", "Mo", "Mo", "Mo", "Mo", "Mo", "Mo", "Mo", "Mo", "Mo", "Mo", "Mo", "Mo", "Mo", "Mo", "Mo", "Mo", "Mo", "Mo", "Mo"], "cell": [[9.4533, 0.0, 0.0], [0.0, 9.964653, 0.0], [0.0, 0.0, 18.447028]], "positions": [[1.595761, 3.231498, 14.533209], [3.253524, 1.236072, 15.439747], [3.229547, 4.246029, 16.446156], [1.664673, 2.236497, 17.459469], [0.089123, 0.262707, 18.42249], [3.229547, 3.235501, 0.988775], [1.677974, 1.263132, 1.995184], [1.595761, 4.250032, 2.901722], [3.5426, 2.213315, 4.105708], [1.96705, 0.285889, 13.329222], [2.338338, 3.231498, 12.125236], [0.680576, 1.236072, 11.218698], [3.855652, 4.246029, 10.212289], [2.269427, 2.236497, 9.198976], [0.693877, 0.262707, 8.235955], [3.855652, 3.235501, 7.222642], [2.256126, 1.263132, 6.216233], [2.338338, 4.250032, 5.309695], [3.171311, 8.213825, 14.533209], [4.829074, 6.218399, 15.439747], [4.805097, 9.228356, 16.446156], [3.240223, 7.218823, 17.459469], [1.664673, 5.245033, 18.42249], [4.805097, 8.217828, 0.988775], [3.253524, 6.245458, 1.995184], [3.171311, 9.232358, 2.901722], [5.11815, 7.195641, 4.105708], [3.5426, 5.268216, 13.329222], [3.913888, 8.213825, 12.125236], [2.256126, 6.218399, 11.218698], [5.431202, 9.228356, 10.212289], [3.844977, 7.218823, 9.198976], [2.269427, 5.245033, 8.235955], [5.431202, 8.217828, 7.222642], [3.831676, 6.245458, 6.216233], [3.913888, 9.232358, 5.309695], [4.746861, 3.231498, 14.533209], [6.404624, 1.236072, 15.439747], [6.380647, 4.246029, 16.446156], [4.815773, 2.236497, 17.459469], [3.240223, 0.262707, 18.42249], [6.380647, 3.235501, 0.988775], [4.829074, 1.263132, 1.995184], [4.746861, 4.250032, 2.901722], [6.6937, 2.213315, 4.105708], [5.11815, 0.285889, 13.329222], [5.489438, 3.231498, 12.125236], [3.831676, 1.236072, 11.218698], [7.006752, 4.246029, 10.212289], [5.420527, 2.236497, 9.198976], [3.844977, 0.262707, 8.235955], [7.006752, 3.235501, 7.222642], [5.407226, 1.263132, 6.216233], [5.489438, 4.250032, 5.309695], [6.322411, 8.213825, 14.533209], [7.980174, 6.218399, 15.439747], [7.956197, 9.228356, 16.446156], [6.391323, 7.218823, 17.459469], [4.815773, 5.245033, 18.42249], [7.956197, 8.217828, 0.988775], [6.404624, 6.245458, 1.995184], [6.322411, 9.232358, 2.901722], [8.26925, 7.195641, 4.105708], [6.6937, 5.268216, 13.329222], [7.064988, 8.213825, 12.125236], [5.407226, 6.218399, 11.218698], [8.582302, 9.228356, 10.212289], [6.996077, 7.218823, 9.198976], [5.420527, 5.245033, 8.235955], [8.582302, 8.217828, 7.222642], [6.982776, 6.245458, 6.216233], [7.064988, 9.232358, 5.309695], [7.897961, 3.231498, 14.533209], [0.102424, 1.236072, 15.439747], [0.078447, 4.246029, 16.446156], [7.966873, 2.236497, 17.459469], [6.391323, 0.262707, 18.42249], [0.078447, 3.235501, 0.988775], [7.980174, 1.263132, 1.995184], [7.897961, 4.250032, 2.901722], [0.3915, 2.213315, 4.105708], [8.26925, 0.285889, 13.329222], [8.640538, 3.231498, 12.125236], [6.982776, 1.236072, 11.218698], [0.704552, 4.246029, 10.212289], [8.571627, 2.236497, 9.198976], [6.996077, 0.262707, 8.235955], [0.704552, 3.235501, 7.222642], [8.558326, 1.263132, 6.216233], [8.640538, 4.250032, 5.309695], [0.020211, 8.213825, 14.533209], [1.677974, 6.218399, 15.439747], [1.653997, 9.228356, 16.446156], [0.089123, 7.218823, 17.459469], [7.966873, 5.245033, 18.42249], [1.653997, 8.217828, 0.988775], [0.102424, 6.245458, 1.995184], [0.020211, 9.232358, 2.901722], [1.96705, 7.195641, 4.105708], [0.3915, 5.268216, 13.329222], [0.762788, 8.213825, 12.125236], [8.558326, 6.218399, 11.218698], [2.280102, 9.228356, 10.212289], [0.693877, 7.218823, 9.198976], [8.571627, 5.245033, 8.235955], [2.280102, 8.217828, 7.222642], [0.680576, 6.245458, 6.216233], [0.762788, 9.232358, 5.309695]]}, "relaxed_by_dft_angstrom": {"symbols": ["Mo", "Mo", "Mo", "Mo", "Mo", "Mo", "Mo", "Mo", "Mo", "Mo", "Mo", "Mo", "Mo", "Mo", "Mo", "Mo", "Mo", "Mo", "Mo", "Mo", "Mo", "Mo", "Mo", "Mo", "Mo", "Mo", "Mo", "Mo", "Mo", "Mo", "Mo", "Mo", "Mo", "Mo", "Mo", "Mo", "Mo", "Mo", "Mo", "Mo", "Mo", "Mo", "Mo", "Mo", "Mo", "Mo", "Mo", "Mo", "Mo", "Mo", "Mo", "Mo", "Mo", "Mo", "Mo", "Mo", "Mo", "Mo", "Mo", "Mo", "Mo", "Mo", "Mo", "Mo", "Mo", "Mo", "Mo", "Mo", "Mo", "Mo", "Mo", "Mo", "Mo", "Mo", "Mo", "Mo", "Mo", "Mo", "Mo", "Mo", "Mo", "Mo", "Mo", "Mo", "Mo", "Mo", "Mo", "Mo", "Mo", "Mo", "Mo", "Mo", "Mo", "Mo", "Mo", "Mo", "Mo", "Mo", "Mo", "Mo", "Mo", "Mo", "Mo", "Mo", "Mo", "Mo", "Mo", "Mo"], "cell": [[9.4533, 0.0, 0.0], [0.0, 9.964653, 0.0], [0.0, 0.0, 18.447028]], "positions": [[1.545399, 3.231397, 14.525687], [3.215386, 1.236383, 15.444027], [3.210681, 4.246553, 16.451432], [1.638104, 2.239576, 17.453276], [0.062554, 0.259628, 18.428683], [3.210681, 3.234977, 0.983498], [1.639836, 1.262821, 1.990903], [1.545399, 4.250133, 2.909244], [3.5426, 2.216938, 4.105708], [1.96705, 0.282266, 13.329222], [2.388701, 3.231397, 12.132758], [0.718713, 1.236383, 11.214417], [3.874518, 4.246553, 10.207012], [2.295996, 2.239576, 9.205169], [0.720446, 0.259628, 8.229762], [3.874518, 3.234977, 7.227918], [2.294263, 1.262821, 6.220513], [2.388701, 4.250133, 5.302173], [3.120949, 8.213724, 14.525687], [4.790936, 6.218709, 15.444027], [4.786231, 9.22888, 16.451432], [3.213654, 7.221902, 17.453276], [1.638104, 5.241955, 18.428683], [4.786231, 8.217304, 0.983498], [3.215386, 6.245147, 1.990903], [3.120949, 9.23246, 2.909244], [5.11815, 7.199264, 4.105708], [3.5426, 5.264593, 13.329222], [3.964251, 8.213724, 12.132758], [2.294263, 6.218709, 11.214417], [5.450068, 9.22888, 10.207012], [3.871546, 7.221902, 9.205169], [2.295996, 5.241955, 8.229762], [5.450068, 8.217304, 7.227918], [3.869813, 6.245147, 6.220513], [3.964251, 9.23246, 5.302173], [4.696499, 3.231397, 14.525687], [6.366486, 1.236383, 15.444027], [6.361781, 4.246553, 16.451432], [4.789204, 2.239576, 17.453276], [3.213654, 0.259628, 18.428683], [6.361781, 3.234977, 0.983498], [4.790936, 1.262821, 1.990903], [4.696499, 4.250133, 2.909244], [6.6937, 2.216938, 4.105708], [5.11815, 0.282266, 13.329222], [5.539801, 3.231397, 12.132758], [3.869813, 1.236383, 11.214417], [7.025618, 4.246553, 10.207012], [5.447096, 2.239576, 9.205169], [3.871546, 0.259628, 8.229762], [7.025618, 3.234977, 7.227918], [5.445363, 1.262821, 6.220513], [5.539801, 4.250133, 5.302173], [6.272049, 8.213724, 14.525687], [7.942036, 6.218709, 15.444027], [7.937331, 9.22888, 16.451432], [6.364754, 7.221902, 17.453276], [4.789204, 5.241955, 18.428683], [7.937331, 8.217304, 0.983498], [6.366486, 6.245147, 1.990903], [6.272049, 9.23246, 2.909244], [8.26925, 7.199264, 4.105708], [6.6937, 5.264593, 13.329222], [7.115351, 8.213724, 12.132758], [5.445363, 6.218709, 11.214417], [8.601168, 9.22888, 10.207012], [7.022646, 7.221902, 9.205169], [5.447096, 5.241955, 8.229762], [8.601168, 8.217304, 7.227918], [7.020913, 6.245147, 6.220513], [7.115351, 9.23246, 5.302173], [7.847599, 3.231397, 14.525687], [0.064286, 1.236383, 15.444027], [0.059581, 4.246553, 16.451432], [7.940304, 2.239576, 17.453276], [6.364754, 0.259628, 18.428683], [0.059581, 3.234977, 0.983498], [7.942036, 1.262821, 1.990903], [7.847599, 4.250133, 2.909244], [0.3915, 2.216938, 4.105708], [8.26925, 0.282266, 13.329222], [8.690901, 3.231397, 12.132758], [7.020913, 1.236383, 11.214417], [0.723418, 4.246553, 10.207012], [8.598196, 2.239576, 9.205169], [7.022646, 0.259628, 8.229762], [0.723418, 3.234977, 7.227918], [8.596463, 1.262821, 6.220513], [8.690901, 4.250133, 5.302173], [-0.030151, 8.213724, 14.525687], [1.639836, 6.218709, 15.444027], [1.635131, 9.22888, 16.451432], [0.062554, 7.221902, 17.453276], [7.940304, 5.241955, 18.428683], [1.635131, 8.217304, 0.983498], [0.064286, 6.245147, 1.990903], [-0.030151, 9.23246, 2.909244], [1.96705, 7.199264, 4.105708], [0.3915, 5.264593, 13.329222], [0.813151, 8.213724, 12.132758], [8.596463, 6.218709, 11.214417], [2.298968, 9.22888, 10.207012], [0.720446, 7.221902, 9.205169], [8.598196, 5.241955, 8.229762], [2.298968, 8.217304, 7.227918], [0.718713, 6.245147, 6.220513], [0.813151, 9.23246, 5.302173]]}}, {"cell": "Σ5(310) tilt boundary with one Sn", "site": "in place of one Mo, 0.1 Å from site 1, 14 neighbours at 2.70–3.37 Å and the next at 4.11", "energy_from_the_grain_eV": -0.704, "k_mesh": [4, 3, 2], "energy_eV": -537549.7867699212, "stress_GPa": [[2.8348, -0.0, 0.136], [-0.0, 1.4946, -0.0], [0.136, -0.0, -0.6245]], "total_site_moment_bohr_magnetons": 0.0, "start_made_by": "relaxation in the learned potential PET-OMat", "start_angstrom": {"symbols": ["Mo", "Mo", "Mo", "Mo", "Mo", "Mo", "Mo", "Mo", "Mo", "Mo", "Mo", "Mo", "Mo", "Mo", "Mo", "Mo", "Mo", "Mo", "Mo", "Mo", "Mo", "Mo", "Mo", "Mo", "Mo", "Mo", "Mo", "Mo", "Mo", "Mo", "Mo", "Mo", "Mo", "Mo", "Mo", "Mo", "Mo", "Mo", "Mo", "Mo", "Mo", "Mo", "Mo", "Mo", "Sn", "Mo", "Mo", "Mo", "Mo", "Mo", "Mo", "Mo", "Mo", "Mo", "Mo", "Mo", "Mo", "Mo", "Mo", "Mo", "Mo", "Mo", "Mo", "Mo", "Mo", "Mo", "Mo", "Mo", "Mo", "Mo", "Mo", "Mo", "Mo", "Mo", "Mo", "Mo", "Mo", "Mo", "Mo", "Mo", "Mo", "Mo", "Mo", "Mo", "Mo", "Mo", "Mo", "Mo", "Mo", "Mo", "Mo", "Mo", "Mo", "Mo", "Mo", "Mo", "Mo", "Mo", "Mo", "Mo", "Mo", "Mo", "Mo", "Mo", "Mo", "Mo", "Mo", "Mo"], "cell": [[9.4533, 0.0, 0.0], [0.0, 9.964653, 0.0], [0.0, 0.0, 18.447028]], "positions": [[1.550344, 3.236558, 14.529111], [3.219984, 1.239632, 15.446109], [3.21549, 4.253195, 16.450963], [1.646049, 2.244519, 17.453633], [0.083006, 0.256197, 18.411707], [3.214558, 3.240656, 0.978134], [1.641676, 1.267202, 1.994904], [1.555748, 4.248792, 2.91306], [3.54, 2.225417, 4.104133], [1.968191, 0.286669, 13.334998], [2.38604, 3.236558, 12.140885], [0.716398, 1.239632, 11.223885], [3.871569, 4.252925, 10.218902], [2.290334, 2.244519, 9.216362], [0.717076, 0.260145, 8.238472], [3.865252, 3.244083, 7.248675], [2.294705, 1.267202, 6.228062], [2.380635, 4.248792, 5.309907], [3.125762, 8.217539, 14.532839], [4.7954, 6.223182, 15.444647], [4.791321, 9.23123, 16.452528], [3.220361, 7.224215, 17.458494], [1.646662, 5.247178, 18.432671], [4.795039, 8.211978, 0.985967], [3.228629, 6.237849, 2.00215], [3.124426, 9.229883, 2.917248], [5.117218, 7.204706, 4.11222], [3.542523, 5.271376, 13.334146], [3.959255, 8.216544, 12.138292], [2.29053, 6.221876, 11.223137], [5.447015, 9.231299, 10.220006], [3.865513, 7.224781, 9.213581], [2.289721, 5.247178, 8.237324], [5.445417, 8.212333, 7.242668], [3.859348, 6.253348, 6.228678], [3.96203, 9.236132, 5.31831], [4.697742, 3.237159, 14.526236], [6.371902, 1.241727, 15.436695], [6.366872, 4.250617, 16.453847], [4.794158, 2.246752, 17.434825], [3.219308, 0.260145, 18.431523], [6.359361, 3.247862, 0.958677], [4.765911, 1.25425, 1.932986], [4.700661, 4.25901, 2.906916], [6.694841, 2.084847, 4.111484], [5.117955, 0.282911, 13.333796], [5.538393, 3.238463, 12.146206], [3.86538, 1.240687, 11.228906], [7.022809, 4.250617, 10.216147], [5.4408, 2.248515, 9.241835], [3.853378, 0.256197, 8.258288], [7.03032, 3.247862, 7.264289], [5.418232, 1.252899, 6.342936], [5.506196, 4.286282, 5.347026], [6.276185, 8.215884, 14.528886], [7.948491, 6.223999, 15.443773], [7.942667, 9.231299, 16.449988], [6.372049, 7.223434, 17.452752], [4.794883, 5.248884, 18.423145], [7.944265, 8.212333, 0.980298], [6.377052, 6.248788, 1.992333], [6.277504, 9.221825, 2.898302], [8.272465, 7.204706, 4.110748], [6.694841, 5.272174, 13.334998], [7.113498, 8.215884, 12.141109], [5.441191, 6.223999, 11.226221], [8.598361, 9.23123, 10.217466], [7.017634, 7.223434, 9.217243], [5.439618, 5.247643, 8.249503], [8.594642, 8.211978, 7.236999], [7.01263, 6.248788, 6.230633], [7.11218, 9.221825, 5.324665], [7.85129, 3.238463, 14.523789], [0.071002, 1.240687, 15.441088], [0.064812, 4.252925, 16.451092], [7.948883, 2.248515, 17.42816], [6.371958, 0.261315, 18.407971], [0.07113, 3.244083, 0.974291], [7.97145, 1.252899, 1.880031], [7.883488, 4.286282, 2.875941], [0.396382, 2.225417, 4.118834], [8.271728, 0.282911, 13.336199], [8.691942, 3.237159, 12.143759], [7.01778, 1.241727, 11.233299], [0.720892, 4.253195, 10.219031], [8.595526, 2.246752, 9.23517], [7.017726, 0.261315, 8.262024], [0.721824, 3.240656, 7.244833], [8.623771, 1.25425, 6.28998], [8.689023, 4.25901, 5.316051], [-0.022871, 8.216544, 14.531703], [1.645852, 6.221876, 15.446857], [1.641836, 9.229267, 16.442835], [0.070871, 7.224781, 17.456414], [7.950066, 5.247643, 18.420492], [1.643777, 8.228803, 0.983806], [0.077034, 6.253348, 1.994288], [-0.025646, 9.236132, 2.904657], [1.968191, 7.201634, 4.111484], [0.393859, 5.271376, 13.335849], [0.810621, 8.217539, 12.137156], [8.594281, 6.223182, 11.225347], [2.294546, 9.229267, 10.227159], [0.716022, 7.224215, 9.211501], [8.594801, 5.248884, 8.24685], [2.292605, 8.228803, 7.23916], [0.707753, 6.237849, 6.220816], [0.811957, 9.229883, 5.305719]]}, "relaxed_by_dft_angstrom": {"symbols": ["Mo", "Mo", "Mo", "Mo", "Mo", "Mo", "Mo", "Mo", "Mo", "Mo", "Mo", "Mo", "Mo", "Mo", "Mo", "Mo", "Mo", "Mo", "Mo", "Mo", "Mo", "Mo", "Mo", "Mo", "Mo", "Mo", "Mo", "Mo", "Mo", "Mo", "Mo", "Mo", "Mo", "Mo", "Mo", "Mo", "Mo", "Mo", "Mo", "Mo", "Mo", "Mo", "Mo", "Mo", "Sn", "Mo", "Mo", "Mo", "Mo", "Mo", "Mo", "Mo", "Mo", "Mo", "Mo", "Mo", "Mo", "Mo", "Mo", "Mo", "Mo", "Mo", "Mo", "Mo", "Mo", "Mo", "Mo", "Mo", "Mo", "Mo", "Mo", "Mo", "Mo", "Mo", "Mo", "Mo", "Mo", "Mo", "Mo", "Mo", "Mo", "Mo", "Mo", "Mo", "Mo", "Mo", "Mo", "Mo", "Mo", "Mo", "Mo", "Mo", "Mo", "Mo", "Mo", "Mo", "Mo", "Mo", "Mo", "Mo", "Mo", "Mo", "Mo", "Mo", "Mo", "Mo", "Mo", "Mo"], "cell": [[9.4533, 0.0, 0.0], [0.0, 9.964653, 0.0], [0.0, 0.0, 18.447028]], "positions": [[1.5484, 3.237193, 14.524835], [3.222896, 1.236625, 15.446316], [3.212818, 4.251543, 16.448973], [1.644873, 2.242076, 17.448168], [0.082601, 0.255571, 18.405358], [3.20833, 3.24454, 0.975014], [1.653841, 1.270462, 2.000036], [1.55217, 4.250075, 2.911003], [3.533498, 2.231693, 4.102326], [1.968191, 0.287346, 13.334997], [2.387982, 3.237193, 12.14516], [0.713486, 1.236625, 11.223679], [3.871901, 4.250338, 10.220374], [2.291509, 2.242076, 9.221827], [0.717103, 0.260619, 8.240412], [3.869277, 3.234335, 7.245157], [2.282541, 1.270462, 6.222931], [2.384213, 4.250075, 5.311964], [3.120779, 8.216342, 14.530998], [4.798417, 6.220357, 15.446906], [4.789512, 9.229082, 16.450579], [3.218687, 7.224697, 17.458945], [1.642437, 5.245153, 18.43254], [4.794924, 8.213044, 0.988372], [3.234679, 6.238113, 1.999033], [3.13547, 9.232116, 2.921958], [5.107014, 7.210464, 4.101905], [3.544367, 5.274654, 13.334797], [3.965081, 8.217927, 12.143286], [2.289572, 6.219384, 11.224102], [5.450569, 9.230284, 10.22376], [3.868908, 7.221801, 9.217206], [2.293946, 5.245153, 8.237455], [5.446086, 8.214672, 7.240682], [3.859999, 6.24951, 6.235922], [3.950769, 9.239636, 5.324535], [4.697135, 3.240369, 14.523566], [6.373612, 1.241408, 15.435592], [6.366047, 4.250142, 16.453291], [4.793652, 2.245714, 17.434014], [3.21928, 0.260619, 18.429582], [6.354955, 3.246605, 0.965718], [4.779971, 1.266263, 1.9343], [4.700505, 4.257387, 2.905976], [6.694841, 2.077943, 4.111483], [5.11804, 0.287261, 13.333747], [5.539814, 3.241411, 12.148209], [3.861893, 1.240251, 11.229348], [7.023636, 4.250142, 10.216703], [5.44162, 2.246465, 9.243172], [3.853782, 0.255571, 8.264636], [7.034727, 3.246605, 7.257248], [5.411514, 1.248212, 6.340052], [5.498673, 4.279521, 5.348851], [6.270943, 8.216553, 14.526161], [7.950484, 6.224145, 15.444574], [7.939113, 9.230284, 16.446235], [6.369601, 7.223114, 17.452941], [4.791657, 5.250528, 18.423404], [7.943597, 8.214672, 0.982285], [6.382691, 6.248008, 1.997937], [6.281396, 9.221865, 2.901922], [8.282669, 7.210464, 4.121062], [6.694841, 5.273951, 13.334997], [7.11874, 8.216553, 12.143833], [5.439199, 6.224145, 11.225421], [8.60017, 9.229082, 10.219416], [7.020081, 7.223114, 9.217053], [5.442103, 5.249039, 8.249648], [8.594758, 8.213044, 7.234594], [7.006992, 6.248008, 6.22503], [7.108286, 9.221865, 5.321045], [7.849869, 3.241411, 14.521786], [0.074489, 1.240251, 15.440647], [0.064482, 4.250338, 16.44962], [7.948062, 2.246465, 17.426823], [6.374511, 0.258291, 18.404029], [0.067106, 3.234335, 0.97781], [7.978169, 1.248212, 1.882914], [7.891009, 4.279521, 2.874116], [0.402885, 2.231693, 4.120641], [8.271642, 0.287261, 13.336248], [8.692547, 3.240369, 12.146429], [7.01607, 1.241408, 11.234402], [0.723564, 4.251543, 10.221021], [8.596031, 2.245714, 9.235981], [7.015172, 0.258291, 8.265966], [0.728052, 3.24454, 7.247952], [8.609712, 1.266263, 6.288666], [8.689178, 4.257387, 5.316991], [-0.028698, 8.217927, 14.526708], [1.646811, 6.219384, 15.445893], [1.63845, 9.229307, 16.44312], [0.067475, 7.221801, 17.452789], [7.94758, 5.249039, 18.420347], [1.641144, 8.229128, 0.986651], [0.076384, 6.24951, 1.987045], [-0.014387, 9.239636, 2.898431], [1.968191, 7.202987, 4.111483], [0.392016, 5.274654, 13.335198], [0.815604, 8.216342, 12.138996], [8.591266, 6.220357, 11.223088], [2.297933, 9.229307, 10.226875], [0.717696, 7.224697, 9.21105], [8.598025, 5.250528, 8.246591], [2.295239, 8.229128, 7.236315], [0.701703, 6.238113, 6.223934], [0.800913, 9.232116, 5.301008]]}}, {"cell": "Σ5(310) tilt boundary with one Sn", "site": "in place of one Mo, 0.0 Å from site 2, with like sites only 2.54 Å apart, 13 neighbours at 2.63–3.36 Å and the next at 3.95", "energy_from_the_grain_eV": -0.493, "k_mesh": [4, 3, 2], "energy_eV": -537549.576182279, "stress_GPa": [[2.8959, -0.0294, 0.028], [-0.0294, 1.4871, 0.1027], [0.028, 0.1027, -0.623]], "total_site_moment_bohr_magnetons": 0.0, "start_made_by": "relaxation in the learned potential PET-OMat", "start_angstrom": {"symbols": ["Mo", "Mo", "Mo", "Mo", "Mo", "Mo", "Mo", "Mo", "Mo", "Mo", "Mo", "Mo", "Mo", "Mo", "Mo", "Mo", "Mo", "Mo", "Mo", "Mo", "Mo", "Mo", "Mo", "Mo", "Mo", "Mo", "Mo", "Mo", "Mo", "Mo", "Mo", "Mo", "Mo", "Mo", "Mo", "Mo", "Mo", "Mo", "Mo", "Mo", "Mo", "Mo", "Mo", "Mo", "Mo", "Mo", "Mo", "Mo", "Mo", "Mo", "Mo", "Mo", "Mo", "Mo", "Mo", "Mo", "Mo", "Mo", "Mo", "Mo", "Mo", "Sn", "Mo", "Mo", "Mo", "Mo", "Mo", "Mo", "Mo", "Mo", "Mo", "Mo", "Mo", "Mo", "Mo", "Mo", "Mo", "Mo", "Mo", "Mo", "Mo", "Mo", "Mo", "Mo", "Mo", "Mo", "Mo", "Mo", "Mo", "Mo", "Mo", "Mo", "Mo", "Mo", "Mo", "Mo", "Mo", "Mo", "Mo", "Mo", "Mo", "Mo", "Mo", "Mo", "Mo", "Mo", "Mo", "Mo"], "cell": [[9.4533, 0.0, 0.0], [0.0, 9.964653, 0.0], [0.0, 0.0, 18.447028]], "positions": [[1.549288, 3.234084, 14.525985], [3.221218, 1.246382, 15.441494], [3.216135, 4.257053, 16.451583], [1.644962, 2.25297, 17.450614], [0.077258, 0.276716, 18.415626], [3.208261, 3.253679, 0.978526], [1.644615, 1.275098, 1.990643], [1.548357, 4.260437, 2.912887], [3.547779, 2.215971, 4.109107], [1.96901, 0.287261, 13.33362], [2.386523, 3.233888, 12.137781], [0.716504, 1.236612, 11.223724], [3.871114, 4.245429, 10.216219], [2.291789, 2.236193, 9.214124], [0.717864, 0.257179, 8.242159], [3.866809, 3.229374, 7.239798], [2.286058, 1.255881, 6.224698], [2.382654, 4.240879, 5.31074], [3.129619, 8.223877, 14.532503], [4.797244, 6.225721, 15.442532], [4.790596, 9.241338, 16.443034], [3.210038, 7.226051, 17.443285], [1.642076, 5.265744, 18.4224], [4.765537, 8.210773, 0.93217], [3.219724, 6.25175, 1.989833], [3.11872, 9.241996, 2.918579], [5.088615, 7.0843, 4.173478], [3.542289, 5.270528, 13.336719], [3.965057, 8.215358, 12.144659], [2.291187, 6.219614, 11.218977], [5.448162, 9.229455, 10.224574], [3.866513, 7.218896, 9.222842], [2.290915, 5.235373, 8.24205], [5.441452, 8.21223, 7.260345], [3.859445, 6.231459, 6.246672], [3.937293, 9.212344, 5.330416], [4.699724, 3.238922, 14.523567], [6.370314, 1.239926, 15.462105], [6.366502, 4.255032, 16.448824], [4.793919, 2.255149, 17.439328], [3.218165, 0.273189, 18.420821], [6.366941, 3.265807, 0.976654], [4.764429, 1.329487, 1.941684], [4.697853, 4.267373, 2.913248], [6.696592, 2.220836, 4.105133], [5.120937, 0.291032, 13.333317], [5.536377, 3.236066, 12.1373], [3.865406, 1.238343, 11.225558], [7.024656, 4.245102, 10.2166], [5.443134, 2.237296, 9.21932], [3.867661, 0.257857, 8.248402], [7.02194, 3.223639, 7.244684], [5.4311, 1.262179, 6.2466], [5.533918, 4.229936, 5.309346], [6.277269, 8.223607, 14.527432], [7.946375, 6.225157, 15.441508], [7.943962, 9.243782, 16.436355], [6.369407, 7.228554, 17.439194], [4.79519, 5.247359, 18.426385], [7.990533, 8.206565, 0.910755], [6.378016, 6.267583, 1.992071], [6.307265, 9.246342, 2.93429], [8.287959, 7.178233, 4.132547], [6.695556, 5.268035, 13.331938], [7.117099, 8.212397, 12.141525], [5.441472, 6.219573, 11.224305], [8.601667, 9.226857, 10.221032], [7.019222, 7.217048, 9.222161], [5.445714, 5.235314, 8.24172], [8.600255, 8.209503, 7.256082], [7.013325, 6.222914, 6.236377], [7.101681, 9.226822, 5.448601], [7.848907, 3.236365, 14.52262], [0.067849, 1.246026, 15.439119], [0.063993, 4.257268, 16.450643], [7.949006, 2.255006, 17.440651], [6.375438, 0.262857, 18.44187], [0.073552, 3.255905, 0.979443], [7.985186, 1.32509, 1.949818], [7.846867, 4.261173, 2.915745], [0.398691, 2.213321, 4.114876], [8.272814, 0.283834, 13.332502], [8.689529, 3.230809, 12.137316], [7.017391, 1.240624, 11.235524], [0.7217, 4.243568, 10.213227], [8.59528, 2.236713, 9.217162], [7.020257, 0.262031, 8.27362], [0.719958, 3.229658, 7.234809], [8.588797, 1.255029, 6.238335], [8.679802, 4.240221, 5.311327], [-0.022912, 8.220268, 14.532781], [1.647131, 6.22333, 15.423391], [1.641868, 9.239562, 16.453661], [0.076042, 7.228755, 17.446607], [7.943325, 5.244329, 18.425338], [1.650382, 8.232909, 0.989984], [0.074515, 6.252247, 1.988121], [-0.009713, 9.242961, 2.894193], [1.964739, 7.190903, 4.115786], [0.393366, 5.266053, 13.333944], [0.815991, 8.212916, 12.142817], [8.594812, 6.217964, 11.222848], [2.296795, 9.227036, 10.218827], [0.719349, 7.214621, 9.222136], [8.595669, 5.237336, 8.239484], [2.29124, 8.216013, 7.236826], [0.71183, 6.237047, 6.225361], [0.80211, 9.224356, 5.31025]]}, "relaxed_by_dft_angstrom": {"symbols": ["Mo", "Mo", "Mo", "Mo", "Mo", "Mo", "Mo", "Mo", "Mo", "Mo", "Mo", "Mo", "Mo", "Mo", "Mo", "Mo", "Mo", "Mo", "Mo", "Mo", "Mo", "Mo", "Mo", "Mo", "Mo", "Mo", "Mo", "Mo", "Mo", "Mo", "Mo", "Mo", "Mo", "Mo", "Mo", "Mo", "Mo", "Mo", "Mo", "Mo", "Mo", "Mo", "Mo", "Mo", "Mo", "Mo", "Mo", "Mo", "Mo", "Mo", "Mo", "Mo", "Mo", "Mo", "Mo", "Mo", "Mo", "Mo", "Mo", "Mo", "Mo", "Sn", "Mo", "Mo", "Mo", "Mo", "Mo", "Mo", "Mo", "Mo", "Mo", "Mo", "Mo", "Mo", "Mo", "Mo", "Mo", "Mo", "Mo", "Mo", "Mo", "Mo", "Mo", "Mo", "Mo", "Mo", "Mo", "Mo", "Mo", "Mo", "Mo", "Mo", "Mo", "Mo", "Mo", "Mo", "Mo", "Mo", "Mo", "Mo", "Mo", "Mo", "Mo", "Mo", "Mo", "Mo", "Mo", "Mo"], "cell": [[9.4533, 0.0, 0.0], [0.0, 9.964653, 0.0], [0.0, 0.0, 18.447028]], "positions": [[1.544564, 3.233696, 14.523766], [3.217289, 1.247403, 15.443529], [3.209133, 4.25604, 16.448709], [1.63552, 2.251813, 17.451083], [0.072756, 0.274099, 18.412655], [3.201017, 3.253547, 0.973961], [1.640994, 1.270079, 1.992263], [1.545954, 4.258273, 2.910021], [3.559094, 2.216006, 4.111704], [1.968569, 0.291563, 13.330271], [2.386704, 3.238643, 12.13886], [0.71544, 1.23755, 11.223769], [3.87593, 4.243913, 10.217148], [2.297717, 2.235176, 9.21468], [0.726788, 0.258892, 8.243971], [3.877179, 3.226446, 7.236503], [2.290552, 1.259034, 6.223701], [2.397683, 4.247573, 5.303337], [3.127982, 8.226945, 14.534354], [4.795687, 6.225383, 15.443182], [4.780779, 9.243693, 16.434043], [3.204126, 7.227935, 17.44204], [1.634324, 5.264756, 18.422664], [4.752304, 8.213996, 0.93078], [3.215112, 6.250621, 1.985825], [3.116336, 9.240272, 2.920733], [5.092495, 7.084171, 4.185304], [3.537776, 5.274474, 13.338005], [3.977646, 8.212814, 12.150422], [2.29292, 6.216625, 11.217137], [5.453924, 9.229726, 10.227182], [3.87506, 7.220976, 9.22362], [2.294997, 5.235572, 8.246381], [5.454622, 8.213767, 7.254603], [3.863673, 6.228534, 6.253718], [3.937033, 9.20428, 5.329605], [4.693899, 3.241167, 14.517183], [6.368073, 1.241801, 15.458607], [6.359461, 4.252532, 16.445049], [4.784841, 2.256357, 17.433975], [3.203444, 0.273954, 18.418079], [6.357824, 3.264714, 0.977478], [4.756768, 1.329869, 1.940757], [4.703496, 4.268837, 2.910117], [6.705357, 2.216995, 4.110362], [5.118611, 0.296206, 13.332512], [5.537315, 3.238564, 12.136418], [3.865631, 1.236351, 11.226095], [7.029628, 4.243379, 10.215407], [5.450974, 2.236516, 9.21812], [3.873236, 0.258038, 8.248483], [7.032012, 3.228083, 7.24068], [5.430093, 1.262766, 6.248358], [5.542383, 4.226372, 5.305937], [6.273615, 8.223818, 14.524077], [7.944447, 6.225019, 15.442589], [7.933466, 9.243387, 16.434863], [6.361901, 7.223033, 17.436117], [4.789542, 5.246454, 18.4234], [7.972283, 8.207162, 0.9213], [6.378532, 6.271214, 1.985511], [6.30514, 9.251831, 2.941203], [8.288641, 7.184576, 4.141326], [6.692696, 5.26654, 13.334174], [7.125285, 8.213652, 12.146626], [5.444044, 6.21806, 11.223091], [8.607639, 9.225585, 10.226522], [7.025542, 7.217966, 9.223829], [5.449723, 5.236489, 8.243975], [8.607136, 8.215578, 7.256136], [7.014524, 6.22521, 6.244151], [7.113578, 9.236162, 5.444098], [7.842959, 3.235554, 14.518337], [0.067548, 1.245843, 15.44128], [0.056657, 4.253351, 16.452515], [7.941086, 2.255063, 17.439685], [6.362742, 0.261042, 18.438864], [0.062826, 3.247883, 0.98308], [7.980302, 1.304483, 1.944608], [7.836503, 4.252392, 2.916598], [0.397608, 2.224452, 4.120205], [8.272446, 0.290691, 13.332809], [8.690955, 3.229971, 12.136755], [7.018063, 1.238769, 11.23374], [0.726287, 4.244114, 10.213575], [8.600836, 2.235754, 9.21753], [7.029422, 0.262004, 8.272345], [0.726429, 3.232136, 7.230484], [8.592764, 1.258193, 6.233216], [8.689526, 4.252919, 5.304138], [-0.030619, 8.221171, 14.532767], [1.645831, 6.226353, 15.423053], [1.632838, 9.237644, 16.450078], [0.066761, 7.227158, 17.444855], [7.936802, 5.246181, 18.427785], [1.640305, 8.231573, 0.987496], [0.072301, 6.244803, 1.993526], [-0.012304, 9.229446, 2.898474], [1.978906, 7.188049, 4.116355], [0.387981, 5.262135, 13.333513], [0.8252, 8.21257, 12.148902], [8.59683, 6.215112, 11.223188], [2.303917, 9.224066, 10.224794], [0.725531, 7.216506, 9.224028], [8.599167, 5.23774, 8.239763], [2.297565, 8.216402, 7.237317], [0.716705, 6.242814, 6.231696], [0.814639, 9.225959, 5.308636]]}}, {"cell": "Σ5(310) tilt boundary with one Sn", "site": "in place of one Mo, 0.1 Å from site 3, 13 neighbours at 2.74–3.19 Å and the next at 3.97", "energy_from_the_grain_eV": -0.259, "k_mesh": [4, 3, 2], "energy_eV": -537549.3467226368, "stress_GPa": [[2.8172, -0.0089, 0.1053], [-0.0089, 1.3566, -0.0052], [0.1053, -0.0052, -0.4516]], "total_site_moment_bohr_magnetons": 0.0, "start_made_by": "relaxation in the learned potential PET-OMat", "start_angstrom": {"symbols": ["Mo", "Mo", "Mo", "Mo", "Mo", "Mo", "Mo", "Mo", "Mo", "Mo", "Mo", "Mo", "Mo", "Mo", "Mo", "Mo", "Mo", "Mo", "Mo", "Mo", "Mo", "Mo", "Mo", "Mo", "Mo", "Mo", "Mo", "Mo", "Mo", "Mo", "Mo", "Mo", "Mo", "Mo", "Mo", "Mo", "Mo", "Mo", "Mo", "Mo", "Mo", "Mo", "Sn", "Mo", "Mo", "Mo", "Mo", "Mo", "Mo", "Mo", "Mo", "Mo", "Mo", "Mo", "Mo", "Mo", "Mo", "Mo", "Mo", "Mo", "Mo", "Mo", "Mo", "Mo", "Mo", "Mo", "Mo", "Mo", "Mo", "Mo", "Mo", "Mo", "Mo", "Mo", "Mo", "Mo", "Mo", "Mo", "Mo", "Mo", "Mo", "Mo", "Mo", "Mo", "Mo", "Mo", "Mo", "Mo", "Mo", "Mo", "Mo", "Mo", "Mo", "Mo", "Mo", "Mo", "Mo", "Mo", "Mo", "Mo", "Mo", "Mo", "Mo", "Mo", "Mo", "Mo", "Mo", "Mo"], "cell": [[9.4533, 0.0, 0.0], [0.0, 9.964653, 0.0], [0.0, 0.0, 18.447028]], "positions": [[1.551567, 3.237629, 14.527002], [3.221048, 1.244376, 15.435775], [3.215577, 4.256357, 16.440908], [1.641249, 2.247042, 17.447305], [0.068696, 0.267766, 18.431295], [3.186952, 3.285304, 0.948001], [1.651063, 1.261861, 1.992533], [1.547067, 4.253621, 2.914806], [3.505502, 2.25231, 4.233049], [1.96804, 0.284539, 13.336813], [2.387511, 3.232486, 12.139112], [0.714404, 1.239783, 11.222887], [3.871735, 4.249875, 10.219719], [2.29087, 2.241339, 9.217671], [0.712282, 0.258145, 8.242794], [3.867486, 3.23941, 7.250341], [2.282107, 1.265219, 6.243524], [2.367754, 4.254405, 5.323085], [3.125528, 8.217738, 14.527046], [4.794178, 6.224008, 15.440716], [4.7916, 9.233687, 16.445607], [3.221533, 7.220976, 17.45126], [1.640187, 5.250881, 18.426241], [4.789199, 8.229407, 0.987966], [3.227583, 6.240476, 1.997407], [3.070287, 9.176423, 2.941765], [5.115457, 7.169292, 4.108769], [3.545238, 5.266976, 13.331051], [3.961277, 8.216946, 12.136416], [2.291006, 6.221354, 11.223362], [5.447433, 9.232049, 10.214], [3.867341, 7.224015, 9.216131], [2.291784, 5.244442, 8.244541], [5.447839, 8.218193, 7.237882], [3.86364, 6.243181, 6.23945], [3.954628, 9.218994, 5.321681], [4.705069, 3.231803, 14.541384], [6.372378, 1.243808, 15.434996], [6.367822, 4.257992, 16.434798], [4.797237, 2.23909, 17.470932], [3.19171, 0.24268, 18.394106], [6.415682, 3.302542, 0.934329], [4.820044, 1.288426, 2.044048], [4.711748, 4.248154, 2.895746], [6.746388, 2.253381, 4.164446], [5.118613, 0.286152, 13.3324], [5.53868, 3.234287, 12.13855], [3.866385, 1.240052, 11.222044], [7.020845, 4.249397, 10.216273], [5.442634, 2.241882, 9.21265], [3.866754, 0.26043, 8.242215], [7.015838, 3.240309, 7.239003], [5.437696, 1.264261, 6.232712], [5.531453, 4.258739, 5.310834], [6.2755, 8.217774, 14.525782], [7.945228, 6.224379, 15.445042], [7.950386, 9.230585, 16.446778], [6.370511, 7.222873, 17.448952], [4.79418, 5.266603, 18.421487], [7.948531, 8.211531, 0.978988], [6.374247, 6.245364, 1.989037], [6.322101, 9.146939, 2.941623], [8.278326, 7.188409, 4.112844], [6.694745, 5.268885, 13.329857], [7.112017, 8.217665, 12.135786], [5.441392, 6.223431, 11.221661], [8.596904, 9.232567, 10.211854], [7.01758, 7.224307, 9.21307], [5.442761, 5.24242, 8.241015], [8.598473, 8.217498, 7.236663], [7.015493, 6.245447, 6.229745], [7.114063, 9.23086, 5.310424], [7.852989, 3.23792, 14.525288], [0.070334, 1.239961, 15.444281], [0.066851, 4.252492, 16.450987], [7.955107, 2.244915, 17.443781], [6.403621, 0.242283, 18.387689], [0.071882, 3.239858, 0.985913], [7.943539, 1.26393, 1.995646], [7.861169, 4.257849, 2.909804], [0.399323, 2.212621, 4.110511], [8.268577, 0.286635, 13.334538], [8.689024, 3.234185, 12.135885], [7.016356, 1.240683, 11.221141], [0.71929, 4.249258, 10.217181], [8.591143, 2.241712, 9.215204], [7.016658, 0.263317, 8.237607], [0.711394, 3.236361, 7.246965], [8.59327, 1.263857, 6.231867], [8.690433, 4.250138, 5.31048], [-0.030611, 8.213149, 14.509903], [1.643499, 6.225947, 15.44536], [1.637834, 9.232553, 16.451714], [0.070814, 7.239052, 17.445926], [7.951452, 5.248201, 18.422528], [1.639503, 8.215977, 0.985781], [0.072578, 6.247462, 1.991924], [-0.023733, 9.235089, 2.908767], [1.95828, 7.169282, 4.120482], [0.393188, 5.267415, 13.331668], [0.810727, 8.216136, 12.134595], [8.592367, 6.223122, 11.221616], [2.296395, 9.231577, 10.213137], [0.715105, 7.224494, 9.217217], [8.592241, 5.244087, 8.239546], [2.293215, 8.218258, 7.23678], [0.706987, 6.249113, 6.245613], [0.806889, 9.228493, 5.304801]]}, "relaxed_by_dft_angstrom": {"symbols": ["Mo", "Mo", "Mo", "Mo", "Mo", "Mo", "Mo", "Mo", "Mo", "Mo", "Mo", "Mo", "Mo", "Mo", "Mo", "Mo", "Mo", "Mo", "Mo", "Mo", "Mo", "Mo", "Mo", "Mo", "Mo", "Mo", "Mo", "Mo", "Mo", "Mo", "Mo", "Mo", "Mo", "Mo", "Mo", "Mo", "Mo", "Mo", "Mo", "Mo", "Mo", "Mo", "Sn", "Mo", "Mo", "Mo", "Mo", "Mo", "Mo", "Mo", "Mo", "Mo", "Mo", "Mo", "Mo", "Mo", "Mo", "Mo", "Mo", "Mo", "Mo", "Mo", "Mo", "Mo", "Mo", "Mo", "Mo", "Mo", "Mo", "Mo", "Mo", "Mo", "Mo", "Mo", "Mo", "Mo", "Mo", "Mo", "Mo", "Mo", "Mo", "Mo", "Mo", "Mo", "Mo", "Mo", "Mo", "Mo", "Mo", "Mo", "Mo", "Mo", "Mo", "Mo", "Mo", "Mo", "Mo", "Mo", "Mo", "Mo", "Mo", "Mo", "Mo", "Mo", "Mo", "Mo", "Mo", "Mo"], "cell": [[9.4533, 0.0, 0.0], [0.0, 9.964653, 0.0], [0.0, 0.0, 18.447028]], "positions": [[1.550162, 3.23965, 14.526788], [3.222165, 1.241576, 15.430768], [3.216148, 4.253846, 16.436375], [1.636083, 2.245906, 17.440392], [0.070187, 0.273039, 18.434414], [3.178096, 3.288439, 0.941645], [1.669053, 1.268044, 1.991314], [1.546471, 4.253488, 2.919196], [3.511312, 2.244738, 4.244571], [1.964995, 0.280413, 13.337328], [2.387127, 3.232603, 12.1414], [0.711262, 1.239714, 11.225621], [3.870947, 4.248368, 10.222141], [2.291718, 2.241749, 9.216932], [0.711922, 0.260099, 8.24629], [3.868657, 3.238255, 7.249282], [2.272686, 1.264666, 6.242094], [2.371122, 4.255132, 5.32264], [3.124816, 8.211129, 14.525471], [4.794672, 6.220374, 15.442801], [4.789903, 9.227205, 16.439315], [3.225774, 7.222595, 17.452735], [1.637955, 5.250157, 18.423311], [4.787564, 8.236732, 0.991171], [3.232933, 6.237982, 2.001224], [3.091667, 9.186693, 2.946088], [5.123613, 7.161063, 4.117577], [3.544682, 5.266621, 13.327758], [3.958965, 8.219494, 12.138853], [2.287139, 6.221465, 11.223985], [5.446805, 9.231649, 10.214396], [3.865893, 7.223034, 9.216558], [2.290354, 5.243766, 8.244013], [5.448603, 8.218378, 7.241244], [3.862303, 6.247953, 6.242917], [3.947146, 9.20988, 5.327531], [4.700066, 3.230028, 14.535937], [6.373044, 1.24455, 15.427907], [6.36634, 4.256739, 16.42983], [4.799872, 2.238451, 17.462687], [3.184019, 0.242747, 18.386466], [6.409799, 3.304113, 0.931611], [4.830685, 1.287344, 2.036301], [4.732233, 4.235102, 2.891133], [6.741758, 2.251369, 4.167551], [5.115736, 0.282189, 13.331178], [5.539982, 3.233723, 12.138068], [3.863436, 1.238276, 11.224093], [7.020613, 4.2492, 10.218631], [5.442093, 2.24245, 9.210531], [3.866162, 0.263043, 8.24329], [7.018359, 3.244212, 7.239711], [5.427759, 1.263044, 6.226048], [5.525264, 4.269088, 5.313128], [6.271444, 8.215698, 14.524418], [7.943699, 6.222082, 15.448166], [7.948152, 9.22774, 16.444394], [6.37386, 7.219746, 17.449236], [4.796, 5.269101, 18.423689], [7.952958, 8.205063, 0.983279], [6.377376, 6.246663, 1.985872], [6.334869, 9.144601, 2.943899], [8.271698, 7.194318, 4.112036], [6.693335, 5.26901, 13.328305], [7.112629, 8.222245, 12.140235], [5.438143, 6.224351, 11.223786], [8.594996, 9.233761, 10.214283], [7.017522, 7.226054, 9.215399], [5.443586, 5.244589, 8.243301], [8.596859, 8.216932, 7.240612], [7.013539, 6.248743, 6.23272], [7.113278, 9.243241, 5.311522], [7.849923, 3.239306, 14.525448], [0.072619, 1.237909, 15.4464], [0.064249, 4.252149, 16.448923], [7.957329, 2.242109, 17.4377], [6.412206, 0.24132, 18.380104], [0.069612, 3.239094, 0.985309], [7.943809, 1.261087, 1.997376], [7.862739, 4.257116, 2.91498], [0.396543, 2.209746, 4.110877], [8.262582, 0.292682, 13.339808], [8.689024, 3.235666, 12.137712], [7.013332, 1.239754, 11.219807], [0.717959, 4.250478, 10.220356], [8.59121, 2.243068, 9.217615], [7.015018, 0.265664, 8.237354], [0.713005, 3.240155, 7.247935], [8.586361, 1.269959, 6.237344], [8.697721, 4.249591, 5.306451], [-0.031006, 8.208885, 14.505311], [1.644043, 6.222258, 15.448136], [1.63346, 9.231995, 16.444354], [0.075113, 7.240714, 17.44629], [7.952033, 5.245023, 18.418582], [1.642861, 8.212128, 0.990623], [0.076287, 6.244935, 1.987987], [-0.011153, 9.232739, 2.909623], [1.957928, 7.178545, 4.114143], [0.392796, 5.269126, 13.327571], [0.807164, 8.21702, 12.137723], [8.587996, 6.223377, 11.221808], [2.295338, 9.232398, 10.212877], [0.712211, 7.224506, 9.218781], [8.591375, 5.245173, 8.240114], [2.290855, 8.220275, 7.238829], [0.707896, 6.24914, 6.243743], [0.801258, 9.228219, 5.308724]]}}, {"cell": "clean Σ5(210) tilt boundary", "k_mesh": [4, 5, 2], "energy_eV": -417259.3642981963, "stress_GPa": [[2.1112, -0.0, -0.0], [-0.0, 2.8849, 0.6803], [-0.0, 0.6803, 0.0646]], "total_site_moment_bohr_magnetons": 0.0, "start_made_by": "relaxation in the learned potential PET-OMat", "start_angstrom": {"symbols": ["Mo", "Mo", "Mo", "Mo", "Mo", "Mo", "Mo", "Mo", "Mo", "Mo", "Mo", "Mo", "Mo", "Mo", "Mo", "Mo", "Mo", "Mo", "Mo", "Mo", "Mo", "Mo", "Mo", "Mo", "Mo", "Mo", "Mo", "Mo", "Mo", "Mo", "Mo", "Mo", "Mo", "Mo", "Mo", "Mo", "Mo", "Mo", "Mo", "Mo", "Mo", "Mo", "Mo", "Mo", "Mo", "Mo", "Mo", "Mo", "Mo", "Mo", "Mo", "Mo", "Mo", "Mo", "Mo", "Mo", "Mo", "Mo", "Mo", "Mo", "Mo", "Mo", "Mo", "Mo", "Mo", "Mo", "Mo", "Mo", "Mo", "Mo", "Mo", "Mo", "Mo", "Mo", "Mo", "Mo", "Mo", "Mo", "Mo", "Mo", "Mo", "Mo", "Mo", "Mo"], "cell": [[9.4533, 0.0, 0.0], [0.0, 7.046074, -0.0], [0.0, -3.053299, 20.233088]], "positions": [[2.997783, 3.640136, 15.778866], [1.420515, 1.489416, 16.31053], [2.972782, -0.55738, 17.06934], [1.408091, 4.330616, 17.81642], [2.986838, 2.212335, 18.487894], [1.411616, 0.116367, 19.184777], [2.984653, -1.9943, 19.892651], [1.409103, 5.977842, 0.371061], [2.987166, 3.867176, 1.078935], [1.411288, 1.771207, 1.775817], [2.983641, -0.347074, 2.447291], [1.397232, 4.540922, 3.194372], [2.996065, 2.494126, 3.953182], [1.422233, 0.343406, 4.484846], [1.345103, -1.209489, 15.034734], [1.476311, 3.193314, 13.77445], [9.368434, 0.974636, 13.608447], [1.586668, -1.137845, 12.573951], [9.403434, 3.758377, 11.776877], [1.529087, 1.619054, 11.233586], [9.423526, -0.430827, 10.546249], [1.545776, 4.414369, 9.717463], [9.406837, 2.364488, 9.030125], [1.525684, 0.225165, 8.486834], [0.011118, 5.121387, 7.689761], [1.490684, 3.008906, 6.655264], [9.354061, 0.790228, 6.489261], [2.920653, 5.193031, 5.228978], [6.148883, 3.640136, 15.778866], [4.571615, 1.489416, 16.31053], [6.123882, -0.55738, 17.06934], [4.559191, 4.330616, 17.81642], [6.137938, 2.212335, 18.487894], [4.562716, 0.116367, 19.184777], [6.135753, -1.9943, 19.892651], [4.560203, 5.977842, 0.371061], [6.138266, 3.867176, 1.078935], [4.562388, 1.771207, 1.775817], [6.134741, -0.347074, 2.447291], [4.548332, 4.540922, 3.194372], [6.147165, 2.494126, 3.953182], [4.573333, 0.343406, 4.484846], [4.496203, -1.209489, 15.034734], [4.627411, 3.193314, 13.77445], [3.066234, 0.974636, 13.608447], [4.737768, -1.137845, 12.573951], [3.101234, 3.758377, 11.776877], [4.680187, 1.619054, 11.233586], [3.121326, -0.430827, 10.546249], [4.696876, 4.414369, 9.717463], [3.104637, 2.364488, 9.030125], [4.676784, 0.225165, 8.486834], [3.162218, 5.121387, 7.689761], [4.641784, 3.008906, 6.655264], [3.051861, 0.790228, 6.489261], [6.071753, 5.193031, 5.228978], [9.299983, 3.640136, 15.778866], [7.722715, 1.489416, 16.31053], [9.274982, -0.55738, 17.06934], [7.710291, 4.330616, 17.81642], [9.289038, 2.212335, 18.487894], [7.713816, 0.116367, 19.184777], [9.286853, -1.9943, 19.892651], [7.711303, 5.977842, 0.371061], [9.289366, 3.867176, 1.078935], [7.713488, 1.771207, 1.775817], [9.285841, -0.347074, 2.447291], [7.699432, 4.540922, 3.194372], [9.298265, 2.494126, 3.953182], [7.724433, 0.343406, 4.484846], [7.647303, -1.209489, 15.034734], [7.778511, 3.193314, 13.77445], [6.217334, 0.974636, 13.608447], [7.888868, -1.137845, 12.573951], [6.252334, 3.758377, 11.776877], [7.831287, 1.619054, 11.233586], [6.272426, -0.430827, 10.546249], [7.847976, 4.414369, 9.717463], [6.255737, 2.364488, 9.030125], [7.827884, 0.225165, 8.486834], [6.313318, 5.121387, 7.689761], [7.792884, 3.008906, 6.655264], [6.202961, 0.790228, 6.489261], [9.222853, 5.193031, 5.228978]]}, "relaxed_by_dft_angstrom": {"symbols": ["Mo", "Mo", "Mo", "Mo", "Mo", "Mo", "Mo", "Mo", "Mo", "Mo", "Mo", "Mo", "Mo", "Mo", "Mo", "Mo", "Mo", "Mo", "Mo", "Mo", "Mo", "Mo", "Mo", "Mo", "Mo", "Mo", "Mo", "Mo", "Mo", "Mo", "Mo", "Mo", "Mo", "Mo", "Mo", "Mo", "Mo", "Mo", "Mo", "Mo", "Mo", "Mo", "Mo", "Mo", "Mo", "Mo", "Mo", "Mo", "Mo", "Mo", "Mo", "Mo", "Mo", "Mo", "Mo", "Mo", "Mo", "Mo", "Mo", "Mo", "Mo", "Mo", "Mo", "Mo", "Mo", "Mo", "Mo", "Mo", "Mo", "Mo", "Mo", "Mo", "Mo", "Mo", "Mo", "Mo", "Mo", "Mo", "Mo", "Mo", "Mo", "Mo", "Mo", "Mo"], "cell": [[9.4533, 0.0, 0.0], [0.0, 7.046074, 0.0], [0.0, -3.053299, 20.233088]], "positions": [[2.954539, 3.603822, 15.80185], [1.395892, 1.450351, 16.31299], [2.915157, -0.58458, 17.067866], [1.364966, 4.325785, 17.814678], [2.950247, 2.198098, 18.488725], [1.375812, 0.106427, 19.184645], [2.944017, -1.994581, 19.902513], [1.368467, 5.978123, 0.361198], [2.951362, 3.877115, 1.079066], [1.374697, 1.785444, 1.774987], [2.940516, -0.342243, 2.449033], [1.339607, 4.568123, 3.195846], [2.971442, 2.533191, 3.950722], [1.378989, 0.37972, 4.461862], [1.226199, -1.214053, 15.004457], [1.498674, 3.257589, 13.785637], [9.393061, 1.011698, 13.588055], [1.709827, -1.13447, 12.574357], [9.481789, 3.753177, 11.771745], [1.596245, 1.622353, 11.228971], [9.508416, -0.436899, 10.548384], [1.630666, 4.420441, 9.715327], [9.473995, 2.361189, 9.034741], [1.604039, 0.230365, 8.491966], [0.134277, 5.118012, 7.689355], [1.515311, 2.971844, 6.675657], [9.376424, 0.725953, 6.478075], [2.801749, 5.197595, 5.259254], [6.105639, 3.603822, 15.80185], [4.546992, 1.450351, 16.31299], [6.066257, -0.58458, 17.067866], [4.516066, 4.325785, 17.814678], [6.101347, 2.198098, 18.488725], [4.526912, 0.106427, 19.184645], [6.095117, -1.994581, 19.902513], [4.519567, 5.978123, 0.361198], [6.102462, 3.877115, 1.079066], [4.525797, 1.785444, 1.774987], [6.091616, -0.342243, 2.449033], [4.490707, 4.568123, 3.195846], [6.122542, 2.533191, 3.950722], [4.530089, 0.37972, 4.461862], [4.377299, -1.214053, 15.004457], [4.649774, 3.257589, 13.785637], [3.090861, 1.011698, 13.588055], [4.860927, -1.13447, 12.574357], [3.179589, 3.753177, 11.771745], [4.747345, 1.622353, 11.228971], [3.206216, -0.436899, 10.548384], [4.781766, 4.420441, 9.715327], [3.171795, 2.361189, 9.034741], [4.755139, 0.230365, 8.491966], [3.285377, 5.118012, 7.689355], [4.666411, 2.971844, 6.675657], [3.074224, 0.725953, 6.478075], [5.952849, 5.197595, 5.259254], [9.256739, 3.603822, 15.80185], [7.698092, 1.450351, 16.31299], [9.217357, -0.58458, 17.067866], [7.667166, 4.325785, 17.814678], [9.252447, 2.198098, 18.488725], [7.678012, 0.106427, 19.184645], [9.246217, -1.994581, 19.902513], [7.670667, 5.978123, 0.361198], [9.253562, 3.877115, 1.079066], [7.676897, 1.785444, 1.774987], [9.242716, -0.342243, 2.449033], [7.641807, 4.568123, 3.195846], [9.273642, 2.533191, 3.950722], [7.681189, 0.37972, 4.461862], [7.528399, -1.214053, 15.004457], [7.800874, 3.257589, 13.785637], [6.241961, 1.011698, 13.588055], [8.012027, -1.13447, 12.574357], [6.330689, 3.753177, 11.771745], [7.898445, 1.622353, 11.228971], [6.357316, -0.436899, 10.548384], [7.932866, 4.420441, 9.715327], [6.322895, 2.361189, 9.034741], [7.906239, 0.230365, 8.491966], [6.436477, 5.118012, 7.689355], [7.817511, 2.971844, 6.675657], [6.225324, 0.725953, 6.478075], [9.103949, 5.197595, 5.259254]]}}, {"cell": "Σ5(210) tilt boundary with one Sn", "site": "in place of one Mo, 0.2 Å from site 3, 12 neighbours at 2.64–3.31 Å and the next at 3.84", "energy_from_the_grain_eV": -1.12, "k_mesh": [4, 5, 2], "energy_eV": -418330.8255789368, "stress_GPa": [[1.2765, -0.0142, 0.5172], [-0.0142, 2.043, 0.5772], [0.5172, 0.5772, -1.9712]], "total_site_moment_bohr_magnetons": 0.0, "start_made_by": "relaxation in the learned potential PET-OMat", "start_angstrom": {"symbols": ["Mo", "Mo", "Mo", "Mo", "Mo", "Mo", "Mo", "Mo", "Mo", "Mo", "Mo", "Mo", "Mo", "Mo", "Mo", "Mo", "Mo", "Mo", "Mo", "Mo", "Mo", "Mo", "Mo", "Mo", "Mo", "Mo", "Mo", "Mo", "Mo", "Mo", "Mo", "Mo", "Mo", "Mo", "Mo", "Mo", "Mo", "Mo", "Mo", "Mo", "Mo", "Mo", "Mo", "Mo", "Mo", "Mo", "Mo", "Mo", "Mo", "Mo", "Mo", "Mo", "Mo", "Mo", "Mo", "Sn", "Mo", "Mo", "Mo", "Mo", "Mo", "Mo", "Mo", "Mo", "Mo", "Mo", "Mo", "Mo", "Mo", "Mo", "Mo", "Mo", "Mo", "Mo", "Mo", "Mo", "Mo", "Mo", "Mo", "Mo", "Mo", "Mo", "Mo", "Mo"], "cell": [[9.4533, 0.0, 0.0], [0.0, 7.046074, 0.0], [0.0, -3.053299, 20.233088]], "positions": [[2.993985, 3.633966, 15.793207], [1.433375, 1.478501, 16.313168], [2.973417, -0.553047, 17.063683], [1.414826, 4.353142, 17.807413], [2.995617, 2.230038, 18.482215], [1.422169, 0.134697, 19.165218], [2.993136, -1.959333, 19.886983], [1.417319, 6.015575, 0.340654], [2.990298, 3.902494, 1.055414], [1.421378, 1.819625, 1.76275], [2.985737, -0.306555, 2.424293], [1.400318, 4.60978, 3.150789], [3.008321, 2.557851, 3.947218], [1.414699, 0.427878, 4.449838], [1.338975, -1.2095, 15.015037], [1.480345, 3.229888, 13.791605], [9.352538, 0.97089, 13.551175], [1.581169, -1.1671, 12.576537], [9.424003, 3.716301, 11.794412], [1.525109, 1.588553, 11.235963], [9.42301, -0.469061, 10.554198], [1.542866, 4.384535, 9.723985], [9.405087, 2.320936, 9.047059], [1.536333, 0.189512, 8.488741], [-0.007698, 5.074681, 7.688272], [1.482641, 2.956651, 6.701221], [9.350995, 0.692259, 6.482159], [2.832593, 5.210465, 5.227769], [6.141349, 3.649497, 15.794334], [4.582739, 1.485334, 16.326721], [6.126968, -0.550629, 17.060548], [4.56559, 4.358844, 17.804468], [6.148028, 2.236968, 18.48107], [4.574365, 0.138479, 19.173273], [6.143969, -1.966081, 19.901379], [4.56608, 6.015717, 0.339206], [6.148819, 3.912348, 1.046559], [4.572987, 1.818215, 1.756856], [6.141476, -0.315136, 2.435321], [4.522529, 4.600913, 3.120146], [6.160025, 2.549382, 3.901927], [4.554366, 0.414879, 4.431971], [4.486549, -1.209287, 15.002124], [4.634654, 3.217266, 13.799309], [3.066043, 0.97089, 13.551175], [4.721248, -1.182506, 12.559976], [3.101962, 3.716301, 11.794412], [4.675073, 1.586415, 11.259796], [3.116021, -0.469061, 10.554198], [4.685805, 4.389015, 9.762051], [3.09843, 2.320936, 9.047059], [4.68344, 0.205384, 8.510686], [3.170035, 5.074681, 7.688272], [4.617061, 2.920701, 6.761641], [3.062994, 0.692259, 6.482159], [6.065625, 5.123289, 5.317942], [9.288712, 3.633966, 15.793207], [7.73731, 1.485334, 16.326721], [9.280518, -0.553047, 17.063683], [7.717361, 4.358844, 17.804468], [9.300438, 2.230038, 18.482215], [7.723272, 0.138479, 19.173273], [9.294801, -1.959333, 19.886983], [7.721857, 6.015717, 0.339206], [9.307339, 3.902494, 1.055414], [7.723068, 1.818215, 1.756856], [9.297214, -0.306555, 2.424293], [7.731406, 4.600913, 3.120146], [9.311728, 2.557851, 3.947218], [7.728331, 0.414879, 4.431971], [7.6447, -1.209287, 15.002124], [7.779336, 3.217266, 13.799309], [6.209291, 0.932785, 14.026096], [7.894389, -1.182506, 12.559976], [6.262983, 3.711395, 11.801328], [7.828444, 1.586415, 11.259796], [6.269516, -0.450976, 10.596619], [7.853226, 4.389015, 9.762051], [6.251759, 2.316247, 9.070294], [7.842525, 0.205384, 8.510686], [6.307819, 5.137318, 7.919722], [7.80152, 2.920701, 6.761641], [6.206995, 0.713802, 6.469324], [9.298656, 5.210465, 5.227769]]}, "relaxed_by_dft_angstrom": {"symbols": ["Mo", "Mo", "Mo", "Mo", "Mo", "Mo", "Mo", "Mo", "Mo", "Mo", "Mo", "Mo", "Mo", "Mo", "Mo", "Mo", "Mo", "Mo", "Mo", "Mo", "Mo", "Mo", "Mo", "Mo", "Mo", "Mo", "Mo", "Mo", "Mo", "Mo", "Mo", "Mo", "Mo", "Mo", "Mo", "Mo", "Mo", "Mo", "Mo", "Mo", "Mo", "Mo", "Mo", "Mo", "Mo", "Mo", "Mo", "Mo", "Mo", "Mo", "Mo", "Mo", "Mo", "Mo", "Mo", "Sn", "Mo", "Mo", "Mo", "Mo", "Mo", "Mo", "Mo", "Mo", "Mo", "Mo", "Mo", "Mo", "Mo", "Mo", "Mo", "Mo", "Mo", "Mo", "Mo", "Mo", "Mo", "Mo", "Mo", "Mo", "Mo", "Mo", "Mo", "Mo"], "cell": [[9.4533, 0.0, 0.0], [0.0, 7.046074, 0.0], [0.0, -3.053299, 20.233088]], "positions": [[2.962179, 3.64534, 15.789397], [1.403059, 1.495222, 16.310338], [2.9423, -0.543823, 17.055218], [1.383251, 4.360172, 17.800187], [2.970276, 2.235739, 18.479217], [1.402131, 0.143613, 19.163959], [2.972115, -1.955498, 19.881671], [1.399355, 6.025624, 0.336037], [2.973743, 3.90639, 1.053111], [1.41037, 1.823804, 1.763104], [2.976403, -0.301208, 2.425616], [1.405881, 4.615089, 3.144202], [3.003141, 2.560201, 3.953431], [1.422471, 0.428664, 4.444731], [1.264648, -1.196861, 15.022052], [1.478895, 3.219207, 13.777974], [9.358831, 0.958919, 13.565277], [1.662833, -1.18362, 12.587274], [9.45088, 3.703802, 11.781931], [1.552753, 1.566255, 11.243452], [9.471509, -0.48349, 10.548162], [1.570135, 4.369277, 9.739097], [9.433004, 2.302705, 9.039799], [1.551713, 0.171725, 8.487471], [0.024489, 5.063928, 7.672368], [1.504943, 2.950967, 6.7357], [9.362421, 0.695899, 6.482375], [2.811496, 5.223367, 5.253361], [6.113, 3.679265, 15.783503], [4.553549, 1.508441, 16.320579], [6.090204, -0.53548, 17.052054], [4.533936, 4.364501, 17.799108], [6.118027, 2.249061, 18.472911], [4.552214, 0.145907, 19.172506], [6.123127, -1.957575, 19.893144], [4.544746, 6.023647, 0.33912], [6.129053, 3.91526, 1.036014], [4.563292, 1.82324, 1.757967], [6.138042, -0.318349, 2.434394], [4.522181, 4.598507, 3.123103], [6.147646, 2.548571, 3.881818], [4.568256, 0.400797, 4.43775], [4.395841, -1.212291, 15.009913], [4.627759, 3.203424, 13.796292], [3.074241, 0.966571, 13.570136], [4.809549, -1.195806, 12.584469], [3.133659, 3.70294, 11.785527], [4.699011, 1.567089, 11.25971], [3.153887, -0.481693, 10.562807], [4.719626, 4.378594, 9.762959], [3.127257, 2.298663, 9.049005], [4.704603, 0.180038, 8.507219], [3.162137, 5.073191, 7.72713], [4.651248, 2.942989, 6.790169], [3.081934, 0.71024, 6.47686], [6.122043, 5.144324, 5.28856], [9.261259, 3.652327, 15.780701], [7.7009, 1.508807, 16.323644], [9.237945, -0.538004, 17.058029], [7.686365, 4.363969, 17.801032], [9.272019, 2.239358, 18.478208], [7.697488, 0.147036, 19.166499], [9.276772, -1.952223, 19.877725], [7.703465, 6.025592, 0.331299], [9.288013, 3.908565, 1.054482], [7.706264, 1.820828, 1.748084], [9.297292, -0.295416, 2.412234], [7.730373, 4.596665, 3.0894], [9.301313, 2.545956, 3.948042], [7.745743, 0.409635, 4.430956], [7.589155, -1.211492, 15.02478], [7.780387, 3.177195, 13.79608], [6.200851, 0.914628, 14.04744], [7.982544, -1.196142, 12.56695], [6.294266, 3.684885, 11.805523], [7.867057, 1.558516, 11.257516], [6.315832, -0.468751, 10.624818], [7.880632, 4.37201, 9.757572], [6.27945, 2.305117, 9.082534], [7.843003, 0.172053, 8.510464], [6.298532, 5.145598, 7.922044], [7.825854, 2.944998, 6.790114], [6.216457, 0.807033, 6.473524], [9.316786, 5.210235, 5.18701]]}}, {"cell": "Σ5(210) tilt boundary with one Sn", "site": "in place of one Mo, 0.1 Å from site 4, 12 neighbours at 2.63–3.29 Å and the next at 3.85", "energy_from_the_grain_eV": -1.017, "k_mesh": [4, 5, 2], "energy_eV": -418330.70682713116, "stress_GPa": [[1.3435, -0.0103, 0.4499], [-0.0103, 1.88, -0.0559], [0.4499, -0.0559, -2.2496]], "total_site_moment_bohr_magnetons": 0.0, "start_made_by": "relaxation in the learned potential PET-OMat", "start_angstrom": {"symbols": ["Mo", "Mo", "Mo", "Mo", "Mo", "Mo", "Mo", "Mo", "Mo", "Mo", "Mo", "Mo", "Mo", "Mo", "Mo", "Mo", "Mo", "Mo", "Mo", "Mo", "Mo", "Mo", "Mo", "Mo", "Sn", "Mo", "Mo", "Mo", "Mo", "Mo", "Mo", "Mo", "Mo", "Mo", "Mo", "Mo", "Mo", "Mo", "Mo", "Mo", "Mo", "Mo", "Mo", "Mo", "Mo", "Mo", "Mo", "Mo", "Mo", "Mo", "Mo", "Mo", "Mo", "Mo", "Mo", "Mo", "Mo", "Mo", "Mo", "Mo", "Mo", "Mo", "Mo", "Mo", "Mo", "Mo", "Mo", "Mo", "Mo", "Mo", "Mo", "Mo", "Mo", "Mo", "Mo", "Mo", "Mo", "Mo", "Mo", "Mo", "Mo", "Mo", "Mo", "Mo"], "cell": [[9.4533, 0.0, 0.0], [0.0, 7.046074, 0.0], [0.0, -3.053299, 20.233088]], "positions": [[2.991777, 3.583054, 15.828556], [1.434464, 1.426408, 16.318296], [2.975939, -0.618004, 17.090454], [1.414631, 4.290374, 17.830375], [2.997485, 2.157978, 18.493048], [1.42354, 0.064829, 19.188666], [2.994557, -2.043817, 19.911063], [1.419317, 5.926805, 0.360008], [3.003066, 3.824404, 1.072941], [1.423454, 1.72544, 1.768655], [2.991635, -0.397399, 2.449851], [1.409496, 4.511229, 3.174465], [3.011618, 2.460278, 3.93408], [1.417403, 0.310374, 4.472429], [1.337614, -1.214649, 15.033769], [1.479651, 3.303972, 13.815282], [9.360389, 1.046696, 13.57351], [1.581211, -1.070991, 12.609487], [9.414081, 3.823275, 11.827312], [1.523081, 1.691976, 11.264743], [9.420614, -0.361904, 10.581357], [1.571257, 4.488282, 9.815251], [9.402857, 2.439127, 9.077784], [1.551915, 0.331793, 8.540039], [0.005617, 5.102409, 7.675719], [1.517382, 2.988771, 6.213154], [9.358093, 0.763518, 6.499071], [2.911206, 5.160289, 5.275383], [6.139818, 3.583054, 15.828556], [4.584473, 1.425829, 16.322008], [6.126893, -0.618004, 17.090454], [4.565924, 4.290593, 17.832252], [6.147468, 2.157978, 18.493048], [4.573267, 0.066828, 19.19456], [6.142278, -2.043817, 19.911063], [4.568417, 5.924009, 0.366363], [6.143468, 3.824404, 1.072941], [4.572476, 1.7259, 1.774955], [6.140214, -0.397399, 2.449851], [4.551416, 4.508083, 3.204603], [6.157328, 2.460278, 3.93408], [4.565797, 0.309689, 4.48306], [4.490073, -1.214825, 15.034656], [4.631443, 3.29193, 13.822021], [3.058151, 1.054562, 13.617553], [4.732267, -1.071695, 12.601935], [3.119515, 3.812192, 11.817389], [4.676207, 1.691468, 11.253242], [3.124161, -0.359578, 10.588154], [4.693964, 4.498299, 9.762612], [3.101349, 2.435653, 9.052035], [4.687431, 0.309793, 8.518331], [3.191973, 5.194788, 7.75812], [4.633739, 3.047406, 6.80463], [3.058841, 0.759457, 6.486053], [6.068941, 5.160289, 5.275383], [9.292447, 3.581524, 15.831896], [7.734483, 1.426408, 16.318296], [9.278066, -0.615381, 17.089229], [7.717218, 4.290374, 17.830375], [9.299126, 2.156039, 18.493612], [7.722995, 0.064829, 19.188666], [9.295067, -2.041558, 19.895967], [7.717518, 5.926805, 0.360008], [9.299917, 3.82329, 1.06966], [7.721498, 1.72544, 1.768655], [9.292574, -0.387462, 2.421695], [7.693337, 4.511229, 3.174465], [9.311123, 2.442803, 3.909435], [7.714192, 0.310374, 4.472429], [7.642533, -1.214649, 15.033769], [7.783235, 3.303972, 13.815282], [6.209328, 1.054562, 13.617553], [7.883323, -1.070991, 12.609487], [6.255347, 3.812192, 11.817389], [7.829333, 1.691976, 11.264743], [6.263767, -0.359578, 10.588154], [7.816671, 4.488282, 9.815251], [6.251065, 2.435653, 9.052035], [7.822947, 0.331793, 8.540039], [6.272562, 5.194788, 7.75812], [7.750097, 2.988771, 6.213154], [6.204046, 0.759457, 6.486053], [9.216723, 5.201803, 5.077632]]}, "relaxed_by_dft_angstrom": {"symbols": ["Mo", "Mo", "Mo", "Mo", "Mo", "Mo", "Mo", "Mo", "Mo", "Mo", "Mo", "Mo", "Mo", "Mo", "Mo", "Mo", "Mo", "Mo", "Mo", "Mo", "Mo", "Mo", "Mo", "Mo", "Sn", "Mo", "Mo", "Mo", "Mo", "Mo", "Mo", "Mo", "Mo", "Mo", "Mo", "Mo", "Mo", "Mo", "Mo", "Mo", "Mo", "Mo", "Mo", "Mo", "Mo", "Mo", "Mo", "Mo", "Mo", "Mo", "Mo", "Mo", "Mo", "Mo", "Mo", "Mo", "Mo", "Mo", "Mo", "Mo", "Mo", "Mo", "Mo", "Mo", "Mo", "Mo", "Mo", "Mo", "Mo", "Mo", "Mo", "Mo", "Mo", "Mo", "Mo", "Mo", "Mo", "Mo", "Mo", "Mo", "Mo", "Mo", "Mo", "Mo"], "cell": [[9.4533, 0.0, 0.0], [0.0, 7.046074, 0.0], [0.0, -3.053299, 20.233088]], "positions": [[2.97296, 3.562686, 15.833297], [1.418337, 1.41046, 16.316341], [2.932311, -0.636498, 17.09129], [1.38858, 4.275537, 17.833635], [2.976488, 2.139114, 18.491653], [1.405354, 0.047163, 19.184439], [2.976527, -2.06069, 19.903648], [1.402238, 5.908387, 0.359477], [2.984434, 3.801652, 1.074617], [1.407428, 1.699676, 1.766379], [2.987274, -0.414039, 2.445087], [1.40587, 4.485539, 3.175031], [2.989715, 2.410708, 3.92886], [1.41953, 0.263981, 4.489544], [1.24721, -1.223525, 15.025798], [1.500856, 3.304509, 13.824228], [9.374962, 1.057435, 13.558434], [1.647396, -1.046954, 12.605547], [9.441967, 3.856028, 11.849406], [1.548673, 1.723057, 11.271684], [9.457001, -0.358086, 10.569579], [1.604754, 4.513576, 9.818369], [9.432179, 2.465454, 9.119428], [1.560888, 0.359317, 8.54019], [-0.003953, 5.119187, 7.679724], [1.517225, 3.027736, 6.144823], [9.367821, 0.883787, 6.505735], [2.968911, 5.148339, 5.230102], [6.123602, 3.572557, 15.8285], [4.564747, 1.412909, 16.317424], [6.082851, -0.633622, 17.087283], [4.539348, 4.275319, 17.837023], [6.126374, 2.141336, 18.488422], [4.553927, 0.051693, 19.189247], [6.120437, -2.062117, 19.904288], [4.552974, 5.904113, 0.367497], [6.124852, 3.801776, 1.071587], [4.560675, 1.701911, 1.772234], [6.133755, -0.416515, 2.449918], [4.561104, 4.482374, 3.20106], [6.154647, 2.418955, 3.931986], [4.573831, 0.284825, 4.494461], [4.395246, -1.226382, 15.037624], [4.643129, 3.291885, 13.828654], [3.071465, 1.058554, 13.609865], [4.798616, -1.04751, 12.617092], [3.148452, 3.840717, 11.823298], [4.704621, 1.71388, 11.258679], [3.163789, -0.33497, 10.595309], [4.722998, 4.525467, 9.771284], [3.125809, 2.46192, 9.052182], [4.702072, 0.320636, 8.53495], [3.220837, 5.228563, 7.742731], [4.649691, 3.073263, 6.822812], [3.064771, 0.786366, 6.503653], [6.070223, 5.156682, 5.269286], [9.276976, 3.562116, 15.834532], [7.715112, 1.415657, 16.312747], [9.237582, -0.629559, 17.088833], [7.690207, 4.276721, 17.831644], [9.277312, 2.14076, 18.493274], [7.702348, 0.048621, 19.184079], [9.274627, -2.059268, 19.884712], [7.701109, 5.909216, 0.359042], [9.280903, 3.802386, 1.066093], [7.708251, 1.700835, 1.767139], [9.285558, -0.398928, 2.408687], [7.706529, 4.487629, 3.17132], [9.298505, 2.408864, 3.893923], [7.729409, 0.261937, 4.488328], [7.569523, -1.21461, 15.035412], [7.793124, 3.316544, 13.82778], [6.219702, 1.067622, 13.631534], [7.946179, -1.046585, 12.609672], [6.280374, 3.835411, 11.828115], [7.862394, 1.721484, 11.27936], [6.295281, -0.332802, 10.603936], [7.841652, 4.515622, 9.840717], [6.27598, 2.449399, 9.056152], [7.833918, 0.358464, 8.548244], [6.29269, 5.225627, 7.784215], [7.730546, 3.048531, 6.129751], [6.204454, 0.773076, 6.499955], [9.263156, 5.221533, 5.053816]]}}, {"cell": "Σ5(210) tilt boundary with one Sn", "site": "in place of one Mo, 0.2 Å from site 7, 14 neighbours at 2.77–3.38 Å and the next at 4.12", "energy_from_the_grain_eV": -0.819, "k_mesh": [4, 5, 2], "energy_eV": -418330.56657351775, "stress_GPa": [[1.6912, 0.1036, 0.0372], [0.1036, 1.8266, 0.3421], [0.0372, 0.3421, -0.9096]], "total_site_moment_bohr_magnetons": 0.0, "start_made_by": "relaxation in the learned potential PET-OMat", "start_angstrom": {"symbols": ["Mo", "Mo", "Mo", "Mo", "Mo", "Mo", "Mo", "Mo", "Mo", "Mo", "Mo", "Mo", "Sn", "Mo", "Mo", "Mo", "Mo", "Mo", "Mo", "Mo", "Mo", "Mo", "Mo", "Mo", "Mo", "Mo", "Mo", "Mo", "Mo", "Mo", "Mo", "Mo", "Mo", "Mo", "Mo", "Mo", "Mo", "Mo", "Mo", "Mo", "Mo", "Mo", "Mo", "Mo", "Mo", "Mo", "Mo", "Mo", "Mo", "Mo", "Mo", "Mo", "Mo", "Mo", "Mo", "Mo", "Mo", "Mo", "Mo", "Mo", "Mo", "Mo", "Mo", "Mo", "Mo", "Mo", "Mo", "Mo", "Mo", "Mo", "Mo", "Mo", "Mo", "Mo", "Mo", "Mo", "Mo", "Mo", "Mo", "Mo", "Mo", "Mo", "Mo", "Mo"], "cell": [[9.4533, 0.0, 0.0], [0.0, 7.046074, 0.0], [0.0, -3.053299, 20.233088]], "positions": [[2.956354, 3.599625, 15.808626], [1.396925, 1.446356, 16.308186], [2.917466, -0.587602, 17.066369], [1.369997, 4.324353, 17.812465], [2.954334, 2.187547, 18.493756], [1.378423, 0.101245, 19.173407], [2.948657, -1.997701, 19.896182], [1.370829, 5.976366, 0.338813], [2.95513, 3.873526, 1.070949], [1.373554, 1.769214, 1.763746], [2.946858, -0.346135, 2.425224], [1.315667, 4.599727, 3.137632], [2.980536, 2.581221, 4.181566], [1.360133, 0.303563, 4.471701], [1.227402, -1.211892, 15.006627], [1.499892, 3.26724, 13.793515], [9.393226, 1.022624, 13.596049], [1.706521, -1.122888, 12.585374], [9.480302, 3.764528, 11.783433], [1.592665, 1.632194, 11.243819], [9.504803, -0.423147, 10.560672], [1.62687, 4.437331, 9.74357], [9.471251, 2.371562, 9.048265], [1.603693, 0.237711, 8.507439], [0.124457, 5.136523, 7.708239], [1.503656, 3.023375, 6.810927], [9.381772, 0.736536, 6.483422], [2.816236, 5.221113, 5.241784], [6.108731, 3.603548, 15.805476], [4.549912, 1.445888, 16.307845], [6.069359, -0.591068, 17.07091], [4.517998, 4.324456, 17.811744], [6.105498, 2.193963, 18.47999], [4.53355, 0.101066, 19.172711], [6.098084, -2.002037, 19.902253], [4.528124, 5.976303, 0.337906], [6.110234, 3.868719, 1.056733], [4.541153, 1.768519, 1.762288], [6.108123, -0.36015, 2.438248], [4.532098, 4.601918, 3.133947], [6.130571, 2.506507, 3.912274], [4.567667, 0.302068, 4.472861], [4.376942, -1.212422, 15.004408], [4.651292, 3.26572, 13.792944], [3.09145, 1.021322, 13.604388], [4.862503, -1.123564, 12.583171], [3.178989, 3.765821, 11.7882], [4.74679, 1.631601, 11.241336], [3.204218, -0.426967, 10.564557], [4.777631, 4.436606, 9.738641], [3.169632, 2.366793, 9.067289], [4.749831, 0.233882, 8.503957], [3.272324, 5.126389, 7.713508], [4.691589, 3.011772, 6.802471], [3.076063, 0.70152, 6.491836], [5.981747, 5.165405, 5.242755], [9.25745, 3.603523, 15.805911], [7.70028, 1.443702, 16.305415], [9.218908, -0.59113, 17.071938], [7.670606, 4.318134, 17.804261], [9.256667, 2.193997, 18.480477], [7.682927, 0.099964, 19.178329], [9.25265, -2.002248, 19.903462], [7.676293, 5.973167, 0.353091], [9.255049, 3.869193, 1.05858], [7.683542, 1.782512, 1.77268], [9.240014, -0.361286, 2.44187], [7.651358, 4.556777, 3.185002], [9.274304, 2.511462, 3.915675], [7.687716, 0.358552, 4.47632], [7.528191, -1.209095, 15.000413], [7.802063, 3.268784, 13.791951], [6.2424, 1.022324, 13.596461], [8.009242, -1.125755, 12.578281], [6.329661, 3.763744, 11.782821], [7.895735, 1.63198, 11.242117], [6.356336, -0.424531, 10.557506], [7.927621, 4.433376, 9.729037], [6.321185, 2.371474, 9.047131], [7.903797, 0.242896, 8.498037], [6.427493, 5.133273, 7.694092], [7.820563, 2.973657, 6.677357], [6.220299, 0.736101, 6.485021], [9.099141, 5.172182, 5.258144]]}, "relaxed_by_dft_angstrom": {"symbols": ["Mo", "Mo", "Mo", "Mo", "Mo", "Mo", "Mo", "Mo", "Mo", "Mo", "Mo", "Mo", "Sn", "Mo", "Mo", "Mo", "Mo", "Mo", "Mo", "Mo", "Mo", "Mo", "Mo", "Mo", "Mo", "Mo", "Mo", "Mo", "Mo", "Mo", "Mo", "Mo", "Mo", "Mo", "Mo", "Mo", "Mo", "Mo", "Mo", "Mo", "Mo", "Mo", "Mo", "Mo", "Mo", "Mo", "Mo", "Mo", "Mo", "Mo", "Mo", "Mo", "Mo", "Mo", "Mo", "Mo", "Mo", "Mo", "Mo", "Mo", "Mo", "Mo", "Mo", "Mo", "Mo", "Mo", "Mo", "Mo", "Mo", "Mo", "Mo", "Mo", "Mo", "Mo", "Mo", "Mo", "Mo", "Mo", "Mo", "Mo", "Mo", "Mo", "Mo", "Mo"], "cell": [[9.4533, 0.0, 0.0], [0.0, 7.046074, 0.0], [0.0, -3.053299, 20.233088]], "positions": [[2.952165, 3.601725, 15.807559], [1.389679, 1.445122, 16.303641], [2.904293, -0.589566, 17.062371], [1.357937, 4.316927, 17.813695], [2.939694, 2.180854, 18.491086], [1.36413, 0.09212, 19.171731], [2.933086, -2.010166, 19.887351], [1.356832, 5.962919, 0.34341], [2.936265, 3.847904, 1.079671], [1.347417, 1.748505, 1.76086], [2.936839, -0.353345, 2.429044], [1.309954, 4.572059, 3.137465], [2.965094, 2.538853, 4.183682], [1.362833, 0.268596, 4.476895], [1.212412, -1.217445, 15.003057], [1.507761, 3.265465, 13.791848], [9.396745, 1.030153, 13.607813], [1.723105, -1.110263, 12.589545], [9.495409, 3.780017, 11.782029], [1.613688, 1.645916, 11.244831], [9.526213, -0.402971, 10.564192], [1.650883, 4.457792, 9.753005], [9.489059, 2.391571, 9.042422], [1.619638, 0.258235, 8.516153], [0.142157, 5.176218, 7.721732], [1.543914, 3.066057, 6.843548], [9.381189, 0.77068, 6.469513], [2.812336, 5.206808, 5.224312], [6.105468, 3.602316, 15.807516], [4.542561, 1.443204, 16.304733], [6.054009, -0.595645, 17.076586], [4.503049, 4.318013, 17.811715], [6.091066, 2.185254, 18.482105], [4.517024, 0.09126, 19.172411], [6.083318, -2.013424, 19.897456], [4.513447, 5.965182, 0.338634], [6.097549, 3.856125, 1.058364], [4.530606, 1.749258, 1.7629], [6.096817, -0.367724, 2.439153], [4.512215, 4.581527, 3.123695], [6.10222, 2.486551, 3.928251], [4.559324, 0.261622, 4.481939], [4.367417, -1.218569, 14.998736], [4.664918, 3.263339, 13.791416], [3.095324, 1.024309, 13.620237], [4.879235, -1.114144, 12.580909], [3.195391, 3.778603, 11.793135], [4.767001, 1.642929, 11.240714], [3.224516, -0.413673, 10.564867], [4.79882, 4.449591, 9.734461], [3.189584, 2.385522, 9.065143], [4.766891, 0.244786, 8.504416], [3.283749, 5.160459, 7.712683], [4.727422, 3.031188, 6.811028], [3.071459, 0.739722, 6.493122], [5.971369, 5.15425, 5.240038], [9.253548, 3.601181, 15.809206], [7.694937, 1.435347, 16.294435], [9.20847, -0.596735, 17.076307], [7.657014, 4.312134, 17.807913], [9.243207, 2.185429, 18.48371], [7.66702, 0.095371, 19.176072], [9.235498, -2.013543, 19.900611], [7.661086, 5.96041, 0.357325], [9.232535, 3.855784, 1.060491], [7.663707, 1.765765, 1.76778], [9.224466, -0.37309, 2.440591], [7.641192, 4.533847, 3.19831], [9.25828, 2.498529, 3.931646], [7.682755, 0.328359, 4.47418], [7.51728, -1.20563, 14.997575], [7.810879, 3.280316, 13.793273], [6.247238, 1.029611, 13.587713], [8.022952, -1.108991, 12.582784], [6.346638, 3.778739, 11.780047], [7.913415, 1.649234, 11.241221], [6.374839, -0.409373, 10.552704], [7.951008, 4.452146, 9.721904], [6.342046, 2.384906, 9.037535], [7.920243, 0.269174, 8.491794], [6.459374, 5.146831, 7.681939], [7.849197, 2.980812, 6.623583], [6.228702, 0.743142, 6.482987], [9.091182, 5.162151, 5.265326]]}}], "run_times": ["r²SCAN equation of state in the DFT code (1 atoms): 13 s on 16 vCPUs (Intel Xeon).", "vibrations with the learned potential PET-OMat (128 atoms): 84 s on 16 vCPUs (AMD EPYC).", "search for sites, and vibrations, with the learned potential PET-OMat, 4 runs (84 to 128 atoms): 121 to 255 s each on 16 vCPUs (AMD EPYC).", "r²SCAN relaxation, 10 runs (84 to 128 atoms): 46 to 706 s each on 16 vCPUs (AMD EPYC, Intel Xeon).", "search for the boundary's structure with the learned potential PET-OMat, 3 runs (84 to 108 atoms): 34 to 50 s each on 16 vCPUs (AMD EPYC).", "r²SCAN relaxation, 4 runs (96 atoms): 144 to 567 s each on 60 vCPUs (AMD EPYC, Intel Xeon)."]}